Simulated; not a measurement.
{"series": "N atoms in place of O in amorphous In–Ga–Zn oxide (In:Ga:Zn = 5:1:3)", "what_changes": "the site, named by the metals about the O that was taken out", "about": "These values are gathered from the members' own records, and the series may have further members that aren't given here. A pair of members is compared in the methods that have both. The methods disagree on it if two put it in opposite orders, each by more than any stated margin, and it's otherwise too close to tell if one is within that margin. Signs are counted likewise. A percentage is null where the mean size is within the margin. Agreement between methods doesn't show that they're right.", "quantities": [{"quantity": "the level (+1/−1) from the conduction edge, in eV", "methods_and_checks": ["Plane-wave PAW DFT in our DFT code, in periodic amorphous cells of about 72 metal atoms that a learned potential quenched and r²SCAN relaxed. r²SCAN found the structures, and the hybrids are single points there. DD-PBE0 has 1/ε∞ of exact exchange, and HISS is a double range-separated hybrid. Each site is an O that was chosen at random, apart from its cell's others. \"HSE06, relaxed\" is no single point, but has each structure converged again in HSE06. At each charge DFT relaxed starting structures about the site. Where a first round of those gave a form of the wanted sort, with an even number of electrons, a learned potential proposed more. The lowest form of that sort was taken, which needn't be the lowest in the cell. Where hops were searched, it then settled, step by step, into any lower minimum that it reaches with its charge kept, either over less than 0.2 eV or, if that minimum is no hop away, by a way no higher than its lowest hop. The film wasn't annealed about it. At −1 it's the ion N³⁻ at the chosen O's site, or within 2.5 Å of it. At 0 that N has one hole, and at +1 it's bonded to a neighbouring O, wherever the two then lie. A lone N with two holes, or one that is bonded to several O, wasn't searched. A single hole counts as trapped if two atoms have at least 0.45 of its spin in r²SCAN, by Hirshfeld's moments. r²SCAN tends to spread a hole, and to distort the film too little about it. It may find none where a hybrid would, and the hybrids' single points may bind one too weakly. That, or a missed form, would make the correlation energy U too low. A formation energy has the Fermi level at the same method's conduction edge, counts N from ½N₂ and O from ½O₂ at rest, and has Kumagai and Oba's correction for a charge's images. A level (q/q′) is the Fermi level at which those charges' lowest forms tie. Unless they say otherwise, levels are counted from the same method's conduction edge in the perfect cell, with its atoms at rest, so a positive one is in the band. The valence edge is that cell's highest filled level, and a level under it means that the holes would rather be in the band. Two charges' forms may lie at different places, and what is calculated from both then includes the energy of that move. A site that has no such form, as one that traps nothing, has no value. At 30 sites of ten such defects in three compositions, r²SCAN's search was repeated with up to twice the starts and other random shakes. Of their 55 forms, 51 kept their energy within 0.05 eV. The other four differed by 0.3 to 0.5 eV (20 to 35% of r²SCAN's mean gap), two each way, so a search can miss a lower form. In cells four times as large, relaxed again in r²SCAN at the lower cutoff and with no new search, 55 formation energies moved by 0.13 eV, and 39 levels by 0.12 (root mean squares; both about 9% of that gap). Those of charged added O, of two holes and of two trapped electrons moved by up to 0.5. At the same structures, 16 r²SCAN levels differed in VASP by 0.04 eV, and 47 formation energies by 0.08 (root mean squares; 3 and 6% of that gap). From each method's conduction edge, 27 two-electron levels of added O, and of N, F or Cl in an O's place, lay on average 0.60 eV higher in r²SCAN than in the RPA with G₀W₀'s edge, and 0.42 higher in HSE06 (20 and 14% of G₀W₀'s gap). DD-PBE0's and HISS's differed from the RPA's by 2 and 4% of it (root mean squares). No energy or level of this defect in an amorphous film was compared with a measurement, so those and their trends with composition are unchecked. In crystals, the enthalpies of making Zn₃N₂, GaN and InN from their metals' oxides and N₂, with O₂ given off, were compared with measured ones, at 298 K and with r²SCAN's harmonic modes. HSE06's were 8% too low (0.39 eV for each N; a root mean square), which misses our bar of 0.2 eV, DD-PBE0's 8%, r²SCAN's 6% and HISS's 3%. HSE06's changes between metals were off by 22% of the measured changes, within our bar of 50%. In crystalline ZnO, the (0/−1) level's depth under the conduction edge was compared with a measured optical threshold. HSE06's was 45% too shallow (0.95 eV), which misses our bar of 0.3 eV, r²SCAN's 72%, DD-PBE0's 30% and HISS's 27%, though a threshold can overstate a level's depth. There HSE06 puts most of the neutral form's hole on N, as is observed. The level's change between oxides is unchecked. HSE06's gap of amorphous InGaZnO₄ is 21% under measured ones, and DD-PBE0's and HISS's are 8 to 9% over."], "members": [{"member": "cell 1, site 108 (In2GaZn)", "r²SCAN": -0.6, "HSE06": -0.62, "DD-PBE0": -0.94, "HISS": -0.87, "HSE06, relaxed": -0.66}, {"member": "cell 1, site 163 (In2Zn)", "note": "One of its forms is shallow in r²SCAN.", "r²SCAN": -0.36, "HSE06": -0.52, "DD-PBE0": -0.84, "HISS": -0.95, "HSE06, relaxed": -0.53}, {"member": "cell 2, site 151 (GaZn2)", "r²SCAN": -0.59, "HSE06": -0.75, "DD-PBE0": -1.08, "HISS": -1.22, "HSE06, relaxed": -0.78}, {"member": "cell 2, site 94 (In3Zn)", "note": "Its charges' forms lie 2.2 Å apart. One of its forms is shallow in r²SCAN.", "r²SCAN": -0.3, "HSE06": -0.42, "DD-PBE0": -0.74, "HISS": -0.79, "HSE06, relaxed": -0.45}, {"member": "cell 3, site 114 (In3Zn)", "r²SCAN": -0.4, "HSE06": -0.54, "DD-PBE0": -0.86, "HISS": -0.88, "HSE06, relaxed": -0.59}, {"member": "cell 3, site 164 (In3Ga)", "r²SCAN": -0.33, "HSE06": -0.44, "DD-PBE0": -0.76, "HISS": -0.81, "HSE06, relaxed": -0.49}, {"member": "cell 4, site 110 (In3Zn)", "r²SCAN": -0.79, "HSE06": -0.96, "DD-PBE0": -1.29, "HISS": -1.42, "HSE06, relaxed": -0.98}, {"member": "cell 4, site 84 (InZn2)", "note": "Its defect led to a lower form of the cell.", "r²SCAN": -0.21, "HSE06": -0.3, "DD-PBE0": -0.61, "HISS": -0.53, "HSE06, relaxed": -0.32}, {"member": "cell 5, site 83 (InGaZn)", "note": "Its charges' forms lie 2.1 Å apart.", "r²SCAN": 0.17, "HSE06": 0.07, "DD-PBE0": -0.25, "HISS": -0.24, "HSE06, relaxed": 0.02}, {"member": "cell 5, site 89 (In2Zn2)", "r²SCAN": -0.65, "HSE06": -0.83, "DD-PBE0": -1.15, "HISS": -1.25, "HSE06, relaxed": -0.89}, {"member": "cell 6, site 122 (In2Zn2)", "r²SCAN": -0.46, "HSE06": -0.58, "DD-PBE0": -0.91, "HISS": -1.01, "HSE06, relaxed": -0.62}, {"member": "cell 6, site 143 (In2Zn2)", "r²SCAN": -0.33, "HSE06": -0.5, "DD-PBE0": -0.82, "HISS": -0.95}], "agreement": {"margin": 0.05, "all methods": {"on_each_member's_sign": {"agree": 11, "disagree": 1}, "on_each_pair's_order": {"agree": 51, "disagree": 5, "too_close_to_tell": 10}}, "HSE06 against r²SCAN": {"on_each_member's_sign": {"agree": 12, "disagree": 0}, "on_each_pair's_order": {"agree": 55, "disagree": 0, "too_close_to_tell": 11}, "mean_difference": -0.128, "mean_absolute_difference_as_percent_of_the_mean_size": 29.7, "mean_absolute_difference_in_changes_between_members_as_percent_of_their_mean_size": 18.3}, "DD-PBE0 against r²SCAN": {"on_each_member's_sign": {"agree": 11, "disagree": 1}, "on_each_pair's_order": {"agree": 55, "disagree": 0, "too_close_to_tell": 11}, "mean_difference": -0.45, "mean_absolute_difference_as_percent_of_the_mean_size": 104.0, "mean_absolute_difference_in_changes_between_members_as_percent_of_their_mean_size": 19.5}, "HISS against r²SCAN": {"on_each_member's_sign": {"agree": 11, "disagree": 1}, "on_each_pair's_order": {"agree": 52, "disagree": 4, "too_close_to_tell": 10}, "mean_difference": -0.506, "mean_absolute_difference_as_percent_of_the_mean_size": 117.0, "mean_absolute_difference_in_changes_between_members_as_percent_of_their_mean_size": 50.2}, "HSE06, relaxed against r²SCAN": {"on_each_member's_sign": {"agree": 10, "disagree": 0, "too_close_to_tell": 1}, "on_each_pair's_order": {"agree": 48, "disagree": 0, "too_close_to_tell": 7}, "mean_difference": -0.161, "mean_absolute_difference_as_percent_of_the_mean_size": 36.4, "mean_absolute_difference_in_changes_between_members_as_percent_of_their_mean_size": 17.7}}}, {"quantity": "the level (+1/0) from the conduction edge, in eV", "methods_and_checks": ["Plane-wave PAW DFT in our DFT code, in periodic amorphous cells of about 72 metal atoms that a learned potential quenched and r²SCAN relaxed. r²SCAN found the structures, and the hybrids are single points there. DD-PBE0 has 1/ε∞ of exact exchange, and HISS is a double range-separated hybrid. Each site is an O that was chosen at random, apart from its cell's others. \"HSE06, relaxed\" is no single point, but has each structure converged again in HSE06. At each charge DFT relaxed starting structures about the site. Where a first round of those gave a form of the wanted sort, with an even number of electrons, a learned potential proposed more. The lowest form of that sort was taken, which needn't be the lowest in the cell. Where hops were searched, it then settled, step by step, into any lower minimum that it reaches with its charge kept, either over less than 0.2 eV or, if that minimum is no hop away, by a way no higher than its lowest hop. The film wasn't annealed about it. At −1 it's the ion N³⁻ at the chosen O's site, or within 2.5 Å of it. At 0 that N has one hole, and at +1 it's bonded to a neighbouring O, wherever the two then lie. A lone N with two holes, or one that is bonded to several O, wasn't searched. A single hole counts as trapped if two atoms have at least 0.45 of its spin in r²SCAN, by Hirshfeld's moments. r²SCAN tends to spread a hole, and to distort the film too little about it. It may find none where a hybrid would, and the hybrids' single points may bind one too weakly. That, or a missed form, would make the correlation energy U too low. A formation energy has the Fermi level at the same method's conduction edge, counts N from ½N₂ and O from ½O₂ at rest, and has Kumagai and Oba's correction for a charge's images. A level (q/q′) is the Fermi level at which those charges' lowest forms tie. Unless they say otherwise, levels are counted from the same method's conduction edge in the perfect cell, with its atoms at rest, so a positive one is in the band. The valence edge is that cell's highest filled level, and a level under it means that the holes would rather be in the band. Two charges' forms may lie at different places, and what is calculated from both then includes the energy of that move. A site that has no such form, as one that traps nothing, has no value. At 30 sites of ten such defects in three compositions, r²SCAN's search was repeated with up to twice the starts and other random shakes. Of their 55 forms, 51 kept their energy within 0.05 eV. The other four differed by 0.3 to 0.5 eV (20 to 35% of r²SCAN's mean gap), two each way, so a search can miss a lower form. In cells four times as large, relaxed again in r²SCAN at the lower cutoff and with no new search, 55 formation energies moved by 0.13 eV, and 39 levels by 0.12 (root mean squares; both about 9% of that gap). Those of charged added O, of two holes and of two trapped electrons moved by up to 0.5. At the same structures, 16 r²SCAN levels differed in VASP by 0.04 eV, and 47 formation energies by 0.08 (root mean squares; 3 and 6% of that gap). From each method's conduction edge, 27 two-electron levels of added O, and of N, F or Cl in an O's place, lay on average 0.60 eV higher in r²SCAN than in the RPA with G₀W₀'s edge, and 0.42 higher in HSE06 (20 and 14% of G₀W₀'s gap). DD-PBE0's and HISS's differed from the RPA's by 2 and 4% of it (root mean squares). No energy or level of this defect in an amorphous film was compared with a measurement, so those and their trends with composition are unchecked. In crystals, the enthalpies of making Zn₃N₂, GaN and InN from their metals' oxides and N₂, with O₂ given off, were compared with measured ones, at 298 K and with r²SCAN's harmonic modes. HSE06's were 8% too low (0.39 eV for each N; a root mean square), which misses our bar of 0.2 eV, DD-PBE0's 8%, r²SCAN's 6% and HISS's 3%. HSE06's changes between metals were off by 22% of the measured changes, within our bar of 50%. In crystalline ZnO, the (0/−1) level's depth under the conduction edge was compared with a measured optical threshold. HSE06's was 45% too shallow (0.95 eV), which misses our bar of 0.3 eV, r²SCAN's 72%, DD-PBE0's 30% and HISS's 27%, though a threshold can overstate a level's depth. There HSE06 puts most of the neutral form's hole on N, as is observed. The level's change between oxides is unchecked. HSE06's gap of amorphous InGaZnO₄ is 21% under measured ones, and DD-PBE0's and HISS's are 8 to 9% over."], "members": [{"member": "cell 1, site 108 (In2GaZn)", "r²SCAN": -0.39, "HSE06": -0.08, "DD-PBE0": -0.39, "HISS": -0.2, "HSE06, relaxed": -0.15}, {"member": "cell 1, site 163 (In2Zn)", "r²SCAN": -1.03, "HSE06": -1.15, "DD-PBE0": -1.5, "HISS": -1.83, "HSE06, relaxed": -1.15}, {"member": "cell 2, site 151 (GaZn2)", "r²SCAN": -0.72, "HSE06": -0.75, "DD-PBE0": -1.09, "HISS": -1.44, "HSE06, relaxed": -0.77}, {"member": "cell 2, site 94 (In3Zn)", "note": "Its charges' forms lie 2.2 Å apart. One of its forms is shallow in r²SCAN.", "r²SCAN": -0.65, "HSE06": -0.7, "DD-PBE0": -1.04, "HISS": -1.26, "HSE06, relaxed": -0.73}, {"member": "cell 3, site 114 (In3Zn)", "r²SCAN": -0.66, "HSE06": -0.7, "DD-PBE0": -1.03, "HISS": -1.16, "HSE06, relaxed": -0.75}, {"member": "cell 3, site 164 (In3Ga)", "r²SCAN": -0.48, "HSE06": -0.39, "DD-PBE0": -0.72, "HISS": -0.81, "HSE06, relaxed": -0.44}, {"member": "cell 4, site 110 (In3Zn)", "r²SCAN": -0.94, "HSE06": -0.93, "DD-PBE0": -1.27, "HISS": -1.54, "HSE06, relaxed": -0.97}, {"member": "cell 4, site 84 (InZn2)", "note": "Its defect led to a lower form of the cell.", "r²SCAN": -0.06, "HSE06": 0.05, "DD-PBE0": -0.26, "HISS": -0.17, "HSE06, relaxed": 0.03}, {"member": "cell 5, site 83 (InGaZn)", "r²SCAN": -0.06, "HSE06": 0.01, "DD-PBE0": -0.32, "HISS": -0.41, "HSE06, relaxed": -0.04}, {"member": "cell 5, site 89 (In2Zn2)", "r²SCAN": -0.59, "HSE06": -0.51, "DD-PBE0": -0.82, "HISS": -0.82, "HSE06, relaxed": -0.57}, {"member": "cell 6, site 122 (In2Zn2)", "r²SCAN": -0.53, "HSE06": -0.52, "DD-PBE0": -0.85, "HISS": -1.07}, {"member": "cell 6, site 143 (In2Zn2)", "r²SCAN": -0.43, "HSE06": -0.42, "DD-PBE0": -0.74, "HISS": -0.99, "HSE06, relaxed": -0.44}], "agreement": {"margin": 0.05, "all methods": {"on_each_member's_sign": {"agree": 10, "disagree": 0, "too_close_to_tell": 2}, "on_each_pair's_order": {"agree": 54, "disagree": 3, "too_close_to_tell": 9}}, "HSE06 against r²SCAN": {"on_each_member's_sign": {"agree": 10, "disagree": 0, "too_close_to_tell": 2}, "on_each_pair's_order": {"agree": 58, "disagree": 0, "too_close_to_tell": 8}, "mean_difference": 0.0375, "mean_absolute_difference_as_percent_of_the_mean_size": 14.2, "mean_absolute_difference_in_changes_between_members_as_percent_of_their_mean_size": 34.5}, "DD-PBE0 against r²SCAN": {"on_each_member's_sign": {"agree": 12, "disagree": 0}, "on_each_pair's_order": {"agree": 59, "disagree": 0, "too_close_to_tell": 7}, "mean_difference": -0.291, "mean_absolute_difference_as_percent_of_the_mean_size": 53.4, "mean_absolute_difference_in_changes_between_members_as_percent_of_their_mean_size": 38.6}, "HISS against r²SCAN": {"on_each_member's_sign": {"agree": 12, "disagree": 0}, "on_each_pair's_order": {"agree": 56, "disagree": 3, "too_close_to_tell": 7}, "mean_difference": -0.43, "mean_absolute_difference_as_percent_of_the_mean_size": 84.7, "mean_absolute_difference_in_changes_between_members_as_percent_of_their_mean_size": 93.1}, "HSE06, relaxed against r²SCAN": {"on_each_member's_sign": {"agree": 9, "disagree": 0, "too_close_to_tell": 2}, "on_each_pair's_order": {"agree": 49, "disagree": 0, "too_close_to_tell": 6}, "mean_difference": 0.00273, "mean_absolute_difference_as_percent_of_the_mean_size": 13.1, "mean_absolute_difference_in_changes_between_members_as_percent_of_their_mean_size": 30.7}}}, {"quantity": "the level (0/−1) from the conduction edge, in eV", "methods_and_checks": ["Plane-wave PAW DFT in our DFT code, in periodic amorphous cells of about 72 metal atoms that a learned potential quenched and r²SCAN relaxed. r²SCAN found the structures, and the hybrids are single points there. DD-PBE0 has 1/ε∞ of exact exchange, and HISS is a double range-separated hybrid. Each site is an O that was chosen at random, apart from its cell's others. \"HSE06, relaxed\" is no single point, but has each structure converged again in HSE06. At each charge DFT relaxed starting structures about the site. Where a first round of those gave a form of the wanted sort, with an even number of electrons, a learned potential proposed more. The lowest form of that sort was taken, which needn't be the lowest in the cell. Where hops were searched, it then settled, step by step, into any lower minimum that it reaches with its charge kept, either over less than 0.2 eV or, if that minimum is no hop away, by a way no higher than its lowest hop. The film wasn't annealed about it. At −1 it's the ion N³⁻ at the chosen O's site, or within 2.5 Å of it. At 0 that N has one hole, and at +1 it's bonded to a neighbouring O, wherever the two then lie. A lone N with two holes, or one that is bonded to several O, wasn't searched. A single hole counts as trapped if two atoms have at least 0.45 of its spin in r²SCAN, by Hirshfeld's moments. r²SCAN tends to spread a hole, and to distort the film too little about it. It may find none where a hybrid would, and the hybrids' single points may bind one too weakly. That, or a missed form, would make the correlation energy U too low. A formation energy has the Fermi level at the same method's conduction edge, counts N from ½N₂ and O from ½O₂ at rest, and has Kumagai and Oba's correction for a charge's images. A level (q/q′) is the Fermi level at which those charges' lowest forms tie. Unless they say otherwise, levels are counted from the same method's conduction edge in the perfect cell, with its atoms at rest, so a positive one is in the band. The valence edge is that cell's highest filled level, and a level under it means that the holes would rather be in the band. Two charges' forms may lie at different places, and what is calculated from both then includes the energy of that move. A site that has no such form, as one that traps nothing, has no value. At 30 sites of ten such defects in three compositions, r²SCAN's search was repeated with up to twice the starts and other random shakes. Of their 55 forms, 51 kept their energy within 0.05 eV. The other four differed by 0.3 to 0.5 eV (20 to 35% of r²SCAN's mean gap), two each way, so a search can miss a lower form. In cells four times as large, relaxed again in r²SCAN at the lower cutoff and with no new search, 55 formation energies moved by 0.13 eV, and 39 levels by 0.12 (root mean squares; both about 9% of that gap). Those of charged added O, of two holes and of two trapped electrons moved by up to 0.5. At the same structures, 16 r²SCAN levels differed in VASP by 0.04 eV, and 47 formation energies by 0.08 (root mean squares; 3 and 6% of that gap). From each method's conduction edge, 27 two-electron levels of added O, and of N, F or Cl in an O's place, lay on average 0.60 eV higher in r²SCAN than in the RPA with G₀W₀'s edge, and 0.42 higher in HSE06 (20 and 14% of G₀W₀'s gap). DD-PBE0's and HISS's differed from the RPA's by 2 and 4% of it (root mean squares). No energy or level of this defect in an amorphous film was compared with a measurement, so those and their trends with composition are unchecked. In crystals, the enthalpies of making Zn₃N₂, GaN and InN from their metals' oxides and N₂, with O₂ given off, were compared with measured ones, at 298 K and with r²SCAN's harmonic modes. HSE06's were 8% too low (0.39 eV for each N; a root mean square), which misses our bar of 0.2 eV, DD-PBE0's 8%, r²SCAN's 6% and HISS's 3%. HSE06's changes between metals were off by 22% of the measured changes, within our bar of 50%. In crystalline ZnO, the (0/−1) level's depth under the conduction edge was compared with a measured optical threshold. HSE06's was 45% too shallow (0.95 eV), which misses our bar of 0.3 eV, r²SCAN's 72%, DD-PBE0's 30% and HISS's 27%, though a threshold can overstate a level's depth. There HSE06 puts most of the neutral form's hole on N, as is observed. The level's change between oxides is unchecked. HSE06's gap of amorphous InGaZnO₄ is 21% under measured ones, and DD-PBE0's and HISS's are 8 to 9% over."], "members": [{"member": "cell 1, site 108 (In2GaZn)", "r²SCAN": -0.81, "HSE06": -1.15, "DD-PBE0": -1.49, "HISS": -1.54, "HSE06, relaxed": -1.16}, {"member": "cell 1, site 163 (In2Zn)", "note": "One of its forms is shallow in r²SCAN.", "r²SCAN": 0.32, "HSE06": 0.12, "DD-PBE0": -0.19, "HISS": -0.07, "HSE06, relaxed": 0.08}, {"member": "cell 2, site 151 (GaZn2)", "r²SCAN": -0.46, "HSE06": -0.76, "DD-PBE0": -1.06, "HISS": -1.0, "HSE06, relaxed": -0.8}, {"member": "cell 2, site 94 (In3Zn)", "r²SCAN": 0.05, "HSE06": -0.13, "DD-PBE0": -0.43, "HISS": -0.33, "HSE06, relaxed": -0.17}, {"member": "cell 3, site 114 (In3Zn)", "r²SCAN": -0.13, "HSE06": -0.38, "DD-PBE0": -0.69, "HISS": -0.61, "HSE06, relaxed": -0.42}, {"member": "cell 3, site 164 (In3Ga)", "r²SCAN": -0.18, "HSE06": -0.49, "DD-PBE0": -0.8, "HISS": -0.81, "HSE06, relaxed": -0.53}, {"member": "cell 4, site 110 (In3Zn)", "r²SCAN": -0.63, "HSE06": -0.98, "DD-PBE0": -1.3, "HISS": -1.3, "HSE06, relaxed": -0.99}, {"member": "cell 4, site 84 (InZn2)", "note": "Its defect led to a lower form of the cell.", "r²SCAN": -0.35, "HSE06": -0.65, "DD-PBE0": -0.96, "HISS": -0.9, "HSE06, relaxed": -0.67}, {"member": "cell 5, site 83 (InGaZn)", "r²SCAN": 0.4, "HSE06": 0.12, "DD-PBE0": -0.19, "HISS": -0.07, "HSE06, relaxed": 0.08}, {"member": "cell 5, site 89 (In2Zn2)", "r²SCAN": -0.71, "HSE06": -1.16, "DD-PBE0": -1.49, "HISS": -1.68, "HSE06, relaxed": -1.2}, {"member": "cell 6, site 122 (In2Zn2)", "r²SCAN": -0.39, "HSE06": -0.65, "DD-PBE0": -0.96, "HISS": -0.94}, {"member": "cell 6, site 143 (In2Zn2)", "r²SCAN": -0.23, "HSE06": -0.59, "DD-PBE0": -0.9, "HISS": -0.92}], "agreement": {"margin": 0.05, "all methods": {"on_each_member's_sign": {"agree": 9, "disagree": 2, "too_close_to_tell": 1}, "on_each_pair's_order": {"agree": 59, "disagree": 1, "too_close_to_tell": 6}}, "HSE06 against r²SCAN": {"on_each_member's_sign": {"agree": 11, "disagree": 0, "too_close_to_tell": 1}, "on_each_pair's_order": {"agree": 61, "disagree": 0, "too_close_to_tell": 5}, "mean_difference": -0.298, "mean_absolute_difference_as_percent_of_the_mean_size": 76.8, "mean_absolute_difference_in_changes_between_members_as_percent_of_their_mean_size": 18.8}, "DD-PBE0 against r²SCAN": {"on_each_member's_sign": {"agree": 9, "disagree": 2, "too_close_to_tell": 1}, "on_each_pair's_order": {"agree": 61, "disagree": 0, "too_close_to_tell": 5}, "mean_difference": -0.612, "mean_absolute_difference_as_percent_of_the_mean_size": 157.5, "mean_absolute_difference_in_changes_between_members_as_percent_of_their_mean_size": 20.8}, "HISS against r²SCAN": {"on_each_member's_sign": {"agree": 9, "disagree": 2, "too_close_to_tell": 1}, "on_each_pair's_order": {"agree": 59, "disagree": 1, "too_close_to_tell": 6}, "mean_difference": -0.588, "mean_absolute_difference_as_percent_of_the_mean_size": 151.3, "mean_absolute_difference_in_changes_between_members_as_percent_of_their_mean_size": 41.4}, "HSE06, relaxed against r²SCAN": {"on_each_member's_sign": {"agree": 9, "disagree": 0, "too_close_to_tell": 1}, "on_each_pair's_order": {"agree": 42, "disagree": 0, "too_close_to_tell": 3}, "mean_difference": -0.328, "mean_absolute_difference_as_percent_of_the_mean_size": 81.2, "mean_absolute_difference_in_changes_between_members_as_percent_of_their_mean_size": 16.2}}}, {"quantity": "the level (+1/−1) over the valence edge, in eV", "methods_and_checks": ["Plane-wave PAW DFT in our DFT code, in periodic amorphous cells of about 72 metal atoms that a learned potential quenched and r²SCAN relaxed. r²SCAN found the structures, and the hybrids are single points there. DD-PBE0 has 1/ε∞ of exact exchange, and HISS is a double range-separated hybrid. Each site is an O that was chosen at random, apart from its cell's others. \"HSE06, relaxed\" is no single point, but has each structure converged again in HSE06. At each charge DFT relaxed starting structures about the site. Where a first round of those gave a form of the wanted sort, with an even number of electrons, a learned potential proposed more. The lowest form of that sort was taken, which needn't be the lowest in the cell. Where hops were searched, it then settled, step by step, into any lower minimum that it reaches with its charge kept, either over less than 0.2 eV or, if that minimum is no hop away, by a way no higher than its lowest hop. The film wasn't annealed about it. At −1 it's the ion N³⁻ at the chosen O's site, or within 2.5 Å of it. At 0 that N has one hole, and at +1 it's bonded to a neighbouring O, wherever the two then lie. A lone N with two holes, or one that is bonded to several O, wasn't searched. A single hole counts as trapped if two atoms have at least 0.45 of its spin in r²SCAN, by Hirshfeld's moments. r²SCAN tends to spread a hole, and to distort the film too little about it. It may find none where a hybrid would, and the hybrids' single points may bind one too weakly. That, or a missed form, would make the correlation energy U too low. A formation energy has the Fermi level at the same method's conduction edge, counts N from ½N₂ and O from ½O₂ at rest, and has Kumagai and Oba's correction for a charge's images. A level (q/q′) is the Fermi level at which those charges' lowest forms tie. Unless they say otherwise, levels are counted from the same method's conduction edge in the perfect cell, with its atoms at rest, so a positive one is in the band. The valence edge is that cell's highest filled level, and a level under it means that the holes would rather be in the band. Two charges' forms may lie at different places, and what is calculated from both then includes the energy of that move. A site that has no such form, as one that traps nothing, has no value. At 30 sites of ten such defects in three compositions, r²SCAN's search was repeated with up to twice the starts and other random shakes. Of their 55 forms, 51 kept their energy within 0.05 eV. The other four differed by 0.3 to 0.5 eV (20 to 35% of r²SCAN's mean gap), two each way, so a search can miss a lower form. In cells four times as large, relaxed again in r²SCAN at the lower cutoff and with no new search, 55 formation energies moved by 0.13 eV, and 39 levels by 0.12 (root mean squares; both about 9% of that gap). Those of charged added O, of two holes and of two trapped electrons moved by up to 0.5. At the same structures, 16 r²SCAN levels differed in VASP by 0.04 eV, and 47 formation energies by 0.08 (root mean squares; 3 and 6% of that gap). From each method's conduction edge, 27 two-electron levels of added O, and of N, F or Cl in an O's place, lay on average 0.60 eV higher in r²SCAN than in the RPA with G₀W₀'s edge, and 0.42 higher in HSE06 (20 and 14% of G₀W₀'s gap). DD-PBE0's and HISS's differed from the RPA's by 2 and 4% of it (root mean squares). No energy or level of this defect in an amorphous film was compared with a measurement, so those and their trends with composition are unchecked. In crystals, the enthalpies of making Zn₃N₂, GaN and InN from their metals' oxides and N₂, with O₂ given off, were compared with measured ones, at 298 K and with r²SCAN's harmonic modes. HSE06's were 8% too low (0.39 eV for each N; a root mean square), which misses our bar of 0.2 eV, DD-PBE0's 8%, r²SCAN's 6% and HISS's 3%. HSE06's changes between metals were off by 22% of the measured changes, within our bar of 50%. In crystalline ZnO, the (0/−1) level's depth under the conduction edge was compared with a measured optical threshold. HSE06's was 45% too shallow (0.95 eV), which misses our bar of 0.3 eV, r²SCAN's 72%, DD-PBE0's 30% and HISS's 27%, though a threshold can overstate a level's depth. There HSE06 puts most of the neutral form's hole on N, as is observed. The level's change between oxides is unchecked. HSE06's gap of amorphous InGaZnO₄ is 21% under measured ones, and DD-PBE0's and HISS's are 8 to 9% over."], "members": [{"member": "cell 1, site 108 (In2GaZn)", "r²SCAN": 0.48, "HSE06": 1.49, "DD-PBE0": 1.91, "HISS": 2.18, "HSE06, relaxed": 1.5}, {"member": "cell 1, site 163 (In2Zn)", "note": "One of its forms is shallow in r²SCAN.", "r²SCAN": 0.73, "HSE06": 1.59, "DD-PBE0": 2.0, "HISS": 2.1, "HSE06, relaxed": 1.62}, {"member": "cell 2, site 151 (GaZn2)", "r²SCAN": 0.59, "HSE06": 1.48, "DD-PBE0": 1.89, "HISS": 1.9, "HSE06, relaxed": 1.5}, {"member": "cell 2, site 94 (In3Zn)", "note": "Its charges' forms lie 2.2 Å apart. One of its forms is shallow in r²SCAN.", "r²SCAN": 0.88, "HSE06": 1.82, "DD-PBE0": 2.23, "HISS": 2.33, "HSE06, relaxed": 1.83}, {"member": "cell 3, site 114 (In3Zn)", "r²SCAN": 0.57, "HSE06": 1.5, "DD-PBE0": 1.92, "HISS": 2.06, "HSE06, relaxed": 1.5}, {"member": "cell 3, site 164 (In3Ga)", "r²SCAN": 0.64, "HSE06": 1.6, "DD-PBE0": 2.02, "HISS": 2.13, "HSE06, relaxed": 1.6}, {"member": "cell 4, site 110 (In3Zn)", "r²SCAN": 0.41, "HSE06": 1.3, "DD-PBE0": 1.71, "HISS": 1.75, "HSE06, relaxed": 1.34}, {"member": "cell 4, site 84 (InZn2)", "note": "Its defect led to a lower form of the cell.", "r²SCAN": 0.64, "HSE06": 1.6, "DD-PBE0": 2.03, "HISS": 2.26, "HSE06, relaxed": 1.66}, {"member": "cell 5, site 83 (InGaZn)", "note": "Its charges' forms lie 2.1 Å apart.", "r²SCAN": 1.16, "HSE06": 2.12, "DD-PBE0": 2.54, "HISS": 2.72, "HSE06, relaxed": 2.14}, {"member": "cell 5, site 89 (In2Zn2)", "r²SCAN": 0.34, "HSE06": 1.22, "DD-PBE0": 1.64, "HISS": 1.71, "HSE06, relaxed": 1.23}, {"member": "cell 6, site 122 (In2Zn2)", "r²SCAN": 0.61, "HSE06": 1.56, "DD-PBE0": 1.97, "HISS": 2.07, "HSE06, relaxed": 1.54}, {"member": "cell 6, site 143 (In2Zn2)", "r²SCAN": 0.74, "HSE06": 1.64, "DD-PBE0": 2.05, "HISS": 2.12}], "agreement": {"margin": 0.05, "all methods": {"on_each_member's_sign": {"agree": 12, "disagree": 0}, "on_each_pair's_order": {"agree": 43, "disagree": 7, "too_close_to_tell": 16}}, "HSE06 against r²SCAN": {"on_each_member's_sign": {"agree": 12, "disagree": 0}, "on_each_pair's_order": {"agree": 50, "disagree": 0, "too_close_to_tell": 16}, "mean_difference": 0.928, "mean_absolute_difference_as_percent_of_the_mean_size": 142.9, "mean_absolute_difference_in_changes_between_members_as_percent_of_their_mean_size": 21.0}, "DD-PBE0 against r²SCAN": {"on_each_member's_sign": {"agree": 12, "disagree": 0}, "on_each_pair's_order": {"agree": 50, "disagree": 0, "too_close_to_tell": 16}, "mean_difference": 1.34, "mean_absolute_difference_as_percent_of_the_mean_size": 206.9, "mean_absolute_difference_in_changes_between_members_as_percent_of_their_mean_size": 22.9}, "HISS against r²SCAN": {"on_each_member's_sign": {"agree": 12, "disagree": 0}, "on_each_pair's_order": {"agree": 43, "disagree": 7, "too_close_to_tell": 16}, "mean_difference": 1.46, "mean_absolute_difference_as_percent_of_the_mean_size": 225.2, "mean_absolute_difference_in_changes_between_members_as_percent_of_their_mean_size": 56.6}, "HSE06, relaxed against r²SCAN": {"on_each_member's_sign": {"agree": 11, "disagree": 0}, "on_each_pair's_order": {"agree": 42, "disagree": 0, "too_close_to_tell": 13}, "mean_difference": 0.946, "mean_absolute_difference_as_percent_of_the_mean_size": 147.7, "mean_absolute_difference_in_changes_between_members_as_percent_of_their_mean_size": 21.1}}}, {"quantity": "the level (+1/0) over the valence edge, in eV", "methods_and_checks": ["Plane-wave PAW DFT in our DFT code, in periodic amorphous cells of about 72 metal atoms that a learned potential quenched and r²SCAN relaxed. r²SCAN found the structures, and the hybrids are single points there. DD-PBE0 has 1/ε∞ of exact exchange, and HISS is a double range-separated hybrid. Each site is an O that was chosen at random, apart from its cell's others. \"HSE06, relaxed\" is no single point, but has each structure converged again in HSE06. At each charge DFT relaxed starting structures about the site. Where a first round of those gave a form of the wanted sort, with an even number of electrons, a learned potential proposed more. The lowest form of that sort was taken, which needn't be the lowest in the cell. Where hops were searched, it then settled, step by step, into any lower minimum that it reaches with its charge kept, either over less than 0.2 eV or, if that minimum is no hop away, by a way no higher than its lowest hop. The film wasn't annealed about it. At −1 it's the ion N³⁻ at the chosen O's site, or within 2.5 Å of it. At 0 that N has one hole, and at +1 it's bonded to a neighbouring O, wherever the two then lie. A lone N with two holes, or one that is bonded to several O, wasn't searched. A single hole counts as trapped if two atoms have at least 0.45 of its spin in r²SCAN, by Hirshfeld's moments. r²SCAN tends to spread a hole, and to distort the film too little about it. It may find none where a hybrid would, and the hybrids' single points may bind one too weakly. That, or a missed form, would make the correlation energy U too low. A formation energy has the Fermi level at the same method's conduction edge, counts N from ½N₂ and O from ½O₂ at rest, and has Kumagai and Oba's correction for a charge's images. A level (q/q′) is the Fermi level at which those charges' lowest forms tie. Unless they say otherwise, levels are counted from the same method's conduction edge in the perfect cell, with its atoms at rest, so a positive one is in the band. The valence edge is that cell's highest filled level, and a level under it means that the holes would rather be in the band. Two charges' forms may lie at different places, and what is calculated from both then includes the energy of that move. A site that has no such form, as one that traps nothing, has no value. At 30 sites of ten such defects in three compositions, r²SCAN's search was repeated with up to twice the starts and other random shakes. Of their 55 forms, 51 kept their energy within 0.05 eV. The other four differed by 0.3 to 0.5 eV (20 to 35% of r²SCAN's mean gap), two each way, so a search can miss a lower form. In cells four times as large, relaxed again in r²SCAN at the lower cutoff and with no new search, 55 formation energies moved by 0.13 eV, and 39 levels by 0.12 (root mean squares; both about 9% of that gap). Those of charged added O, of two holes and of two trapped electrons moved by up to 0.5. At the same structures, 16 r²SCAN levels differed in VASP by 0.04 eV, and 47 formation energies by 0.08 (root mean squares; 3 and 6% of that gap). From each method's conduction edge, 27 two-electron levels of added O, and of N, F or Cl in an O's place, lay on average 0.60 eV higher in r²SCAN than in the RPA with G₀W₀'s edge, and 0.42 higher in HSE06 (20 and 14% of G₀W₀'s gap). DD-PBE0's and HISS's differed from the RPA's by 2 and 4% of it (root mean squares). No energy or level of this defect in an amorphous film was compared with a measurement, so those and their trends with composition are unchecked. In crystals, the enthalpies of making Zn₃N₂, GaN and InN from their metals' oxides and N₂, with O₂ given off, were compared with measured ones, at 298 K and with r²SCAN's harmonic modes. HSE06's were 8% too low (0.39 eV for each N; a root mean square), which misses our bar of 0.2 eV, DD-PBE0's 8%, r²SCAN's 6% and HISS's 3%. HSE06's changes between metals were off by 22% of the measured changes, within our bar of 50%. In crystalline ZnO, the (0/−1) level's depth under the conduction edge was compared with a measured optical threshold. HSE06's was 45% too shallow (0.95 eV), which misses our bar of 0.3 eV, r²SCAN's 72%, DD-PBE0's 30% and HISS's 27%, though a threshold can overstate a level's depth. There HSE06 puts most of the neutral form's hole on N, as is observed. The level's change between oxides is unchecked. HSE06's gap of amorphous InGaZnO₄ is 21% under measured ones, and DD-PBE0's and HISS's are 8 to 9% over."], "members": [{"member": "cell 1, site 108 (In2GaZn)", "r²SCAN": 0.69, "HSE06": 2.02, "DD-PBE0": 2.46, "HISS": 2.85, "HSE06, relaxed": 2.01}, {"member": "cell 1, site 163 (In2Zn)", "r²SCAN": 0.05, "HSE06": 0.95, "DD-PBE0": 1.35, "HISS": 1.21, "HSE06, relaxed": 1.01}, {"member": "cell 2, site 151 (GaZn2)", "r²SCAN": 0.46, "HSE06": 1.49, "DD-PBE0": 1.88, "HISS": 1.68, "HSE06, relaxed": 1.51}, {"member": "cell 2, site 94 (In3Zn)", "note": "Its charges' forms lie 2.2 Å apart. One of its forms is shallow in r²SCAN.", "r²SCAN": 0.53, "HSE06": 1.53, "DD-PBE0": 1.93, "HISS": 1.86, "HSE06, relaxed": 1.55}, {"member": "cell 3, site 114 (In3Zn)", "r²SCAN": 0.31, "HSE06": 1.34, "DD-PBE0": 1.75, "HISS": 1.78, "HSE06, relaxed": 1.33}, {"member": "cell 3, site 164 (In3Ga)", "r²SCAN": 0.49, "HSE06": 1.65, "DD-PBE0": 2.06, "HISS": 2.13, "HSE06, relaxed": 1.64}, {"member": "cell 4, site 110 (In3Zn)", "r²SCAN": 0.25, "HSE06": 1.33, "DD-PBE0": 1.73, "HISS": 1.63, "HSE06, relaxed": 1.35}, {"member": "cell 4, site 84 (InZn2)", "note": "Its defect led to a lower form of the cell.", "r²SCAN": 0.78, "HSE06": 1.95, "DD-PBE0": 2.37, "HISS": 2.62, "HSE06, relaxed": 2.01}, {"member": "cell 5, site 83 (InGaZn)", "r²SCAN": 0.92, "HSE06": 2.07, "DD-PBE0": 2.48, "HISS": 2.55, "HSE06, relaxed": 2.08}, {"member": "cell 5, site 89 (In2Zn2)", "r²SCAN": 0.4, "HSE06": 1.55, "DD-PBE0": 1.98, "HISS": 2.14, "HSE06, relaxed": 1.55}, {"member": "cell 6, site 122 (In2Zn2)", "r²SCAN": 0.54, "HSE06": 1.62, "DD-PBE0": 2.03, "HISS": 2.0}, {"member": "cell 6, site 143 (In2Zn2)", "r²SCAN": 0.65, "HSE06": 1.72, "DD-PBE0": 2.13, "HISS": 2.09, "HSE06, relaxed": 1.73}], "agreement": {"margin": 0.05, "all methods": {"on_each_member's_sign": {"agree": 11, "disagree": 0, "too_close_to_tell": 1}, "on_each_pair's_order": {"agree": 48, "disagree": 7, "too_close_to_tell": 11}}, "HSE06 against r²SCAN": {"on_each_member's_sign": {"agree": 11, "disagree": 0, "too_close_to_tell": 1}, "on_each_pair's_order": {"agree": 55, "disagree": 2, "too_close_to_tell": 9}, "mean_difference": 1.1, "mean_absolute_difference_as_percent_of_the_mean_size": 216.6, "mean_absolute_difference_in_changes_between_members_as_percent_of_their_mean_size": 43.2}, "DD-PBE0 against r²SCAN": {"on_each_member's_sign": {"agree": 11, "disagree": 0, "too_close_to_tell": 1}, "on_each_pair's_order": {"agree": 54, "disagree": 2, "too_close_to_tell": 10}, "mean_difference": 1.51, "mean_absolute_difference_as_percent_of_the_mean_size": 297.9, "mean_absolute_difference_in_changes_between_members_as_percent_of_their_mean_size": 48.0}, "HISS against r²SCAN": {"on_each_member's_sign": {"agree": 11, "disagree": 0, "too_close_to_tell": 1}, "on_each_pair's_order": {"agree": 50, "disagree": 7, "too_close_to_tell": 9}, "mean_difference": 1.54, "mean_absolute_difference_as_percent_of_the_mean_size": 304.3, "mean_absolute_difference_in_changes_between_members_as_percent_of_their_mean_size": 115.1}, "HSE06, relaxed against r²SCAN": {"on_each_member's_sign": {"agree": 10, "disagree": 0, "too_close_to_tell": 1}, "on_each_pair's_order": {"agree": 47, "disagree": 0, "too_close_to_tell": 8}, "mean_difference": 1.11, "mean_absolute_difference_as_percent_of_the_mean_size": 221.3, "mean_absolute_difference_in_changes_between_members_as_percent_of_their_mean_size": 40.7}}}, {"quantity": "the level (0/−1) over the valence edge, in eV", "methods_and_checks": ["Plane-wave PAW DFT in our DFT code, in periodic amorphous cells of about 72 metal atoms that a learned potential quenched and r²SCAN relaxed. r²SCAN found the structures, and the hybrids are single points there. DD-PBE0 has 1/ε∞ of exact exchange, and HISS is a double range-separated hybrid. Each site is an O that was chosen at random, apart from its cell's others. \"HSE06, relaxed\" is no single point, but has each structure converged again in HSE06. At each charge DFT relaxed starting structures about the site. Where a first round of those gave a form of the wanted sort, with an even number of electrons, a learned potential proposed more. The lowest form of that sort was taken, which needn't be the lowest in the cell. Where hops were searched, it then settled, step by step, into any lower minimum that it reaches with its charge kept, either over less than 0.2 eV or, if that minimum is no hop away, by a way no higher than its lowest hop. The film wasn't annealed about it. At −1 it's the ion N³⁻ at the chosen O's site, or within 2.5 Å of it. At 0 that N has one hole, and at +1 it's bonded to a neighbouring O, wherever the two then lie. A lone N with two holes, or one that is bonded to several O, wasn't searched. A single hole counts as trapped if two atoms have at least 0.45 of its spin in r²SCAN, by Hirshfeld's moments. r²SCAN tends to spread a hole, and to distort the film too little about it. It may find none where a hybrid would, and the hybrids' single points may bind one too weakly. That, or a missed form, would make the correlation energy U too low. A formation energy has the Fermi level at the same method's conduction edge, counts N from ½N₂ and O from ½O₂ at rest, and has Kumagai and Oba's correction for a charge's images. A level (q/q′) is the Fermi level at which those charges' lowest forms tie. Unless they say otherwise, levels are counted from the same method's conduction edge in the perfect cell, with its atoms at rest, so a positive one is in the band. The valence edge is that cell's highest filled level, and a level under it means that the holes would rather be in the band. Two charges' forms may lie at different places, and what is calculated from both then includes the energy of that move. A site that has no such form, as one that traps nothing, has no value. At 30 sites of ten such defects in three compositions, r²SCAN's search was repeated with up to twice the starts and other random shakes. Of their 55 forms, 51 kept their energy within 0.05 eV. The other four differed by 0.3 to 0.5 eV (20 to 35% of r²SCAN's mean gap), two each way, so a search can miss a lower form. In cells four times as large, relaxed again in r²SCAN at the lower cutoff and with no new search, 55 formation energies moved by 0.13 eV, and 39 levels by 0.12 (root mean squares; both about 9% of that gap). Those of charged added O, of two holes and of two trapped electrons moved by up to 0.5. At the same structures, 16 r²SCAN levels differed in VASP by 0.04 eV, and 47 formation energies by 0.08 (root mean squares; 3 and 6% of that gap). From each method's conduction edge, 27 two-electron levels of added O, and of N, F or Cl in an O's place, lay on average 0.60 eV higher in r²SCAN than in the RPA with G₀W₀'s edge, and 0.42 higher in HSE06 (20 and 14% of G₀W₀'s gap). DD-PBE0's and HISS's differed from the RPA's by 2 and 4% of it (root mean squares). No energy or level of this defect in an amorphous film was compared with a measurement, so those and their trends with composition are unchecked. In crystals, the enthalpies of making Zn₃N₂, GaN and InN from their metals' oxides and N₂, with O₂ given off, were compared with measured ones, at 298 K and with r²SCAN's harmonic modes. HSE06's were 8% too low (0.39 eV for each N; a root mean square), which misses our bar of 0.2 eV, DD-PBE0's 8%, r²SCAN's 6% and HISS's 3%. HSE06's changes between metals were off by 22% of the measured changes, within our bar of 50%. In crystalline ZnO, the (0/−1) level's depth under the conduction edge was compared with a measured optical threshold. HSE06's was 45% too shallow (0.95 eV), which misses our bar of 0.3 eV, r²SCAN's 72%, DD-PBE0's 30% and HISS's 27%, though a threshold can overstate a level's depth. There HSE06 puts most of the neutral form's hole on N, as is observed. The level's change between oxides is unchecked. HSE06's gap of amorphous InGaZnO₄ is 21% under measured ones, and DD-PBE0's and HISS's are 8 to 9% over."], "members": [{"member": "cell 1, site 108 (In2GaZn)", "r²SCAN": 0.27, "HSE06": 0.95, "DD-PBE0": 1.36, "HISS": 1.51, "HSE06, relaxed": 1.0}, {"member": "cell 1, site 163 (In2Zn)", "note": "One of its forms is shallow in r²SCAN.", "r²SCAN": 1.4, "HSE06": 2.22, "DD-PBE0": 2.66, "HISS": 2.98, "HSE06, relaxed": 2.24}, {"member": "cell 2, site 151 (GaZn2)", "r²SCAN": 0.73, "HSE06": 1.48, "DD-PBE0": 1.9, "HISS": 2.12, "HSE06, relaxed": 1.48}, {"member": "cell 2, site 94 (In3Zn)", "r²SCAN": 1.23, "HSE06": 2.1, "DD-PBE0": 2.53, "HISS": 2.79, "HSE06, relaxed": 2.1}, {"member": "cell 3, site 114 (In3Zn)", "r²SCAN": 0.83, "HSE06": 1.66, "DD-PBE0": 2.09, "HISS": 2.34, "HSE06, relaxed": 1.66}, {"member": "cell 3, site 164 (In3Ga)", "r²SCAN": 0.79, "HSE06": 1.55, "DD-PBE0": 1.98, "HISS": 2.13, "HSE06, relaxed": 1.55}, {"member": "cell 4, site 110 (In3Zn)", "r²SCAN": 0.56, "HSE06": 1.28, "DD-PBE0": 1.7, "HISS": 1.86, "HSE06, relaxed": 1.33}, {"member": "cell 4, site 84 (InZn2)", "note": "Its defect led to a lower form of the cell.", "r²SCAN": 0.49, "HSE06": 1.25, "DD-PBE0": 1.68, "HISS": 1.89, "HSE06, relaxed": 1.31}, {"member": "cell 5, site 83 (InGaZn)", "r²SCAN": 1.39, "HSE06": 2.17, "DD-PBE0": 2.61, "HISS": 2.89, "HSE06, relaxed": 2.2}, {"member": "cell 5, site 89 (In2Zn2)", "r²SCAN": 0.28, "HSE06": 0.9, "DD-PBE0": 1.3, "HISS": 1.28, "HSE06, relaxed": 0.91}, {"member": "cell 6, site 122 (In2Zn2)", "r²SCAN": 0.68, "HSE06": 1.49, "DD-PBE0": 1.92, "HISS": 2.13}, {"member": "cell 6, site 143 (In2Zn2)", "r²SCAN": 0.84, "HSE06": 1.55, "DD-PBE0": 1.98, "HISS": 2.15}], "agreement": {"margin": 0.05, "all methods": {"on_each_member's_sign": {"agree": 12, "disagree": 0}, "on_each_pair's_order": {"agree": 55, "disagree": 0, "too_close_to_tell": 11}}, "HSE06 against r²SCAN": {"on_each_member's_sign": {"agree": 12, "disagree": 0}, "on_each_pair's_order": {"agree": 59, "disagree": 0, "too_close_to_tell": 7}, "mean_difference": 0.759, "mean_absolute_difference_as_percent_of_the_mean_size": 96.0, "mean_absolute_difference_in_changes_between_members_as_percent_of_their_mean_size": 18.3}, "DD-PBE0 against r²SCAN": {"on_each_member's_sign": {"agree": 12, "disagree": 0}, "on_each_pair's_order": {"agree": 59, "disagree": 0, "too_close_to_tell": 7}, "mean_difference": 1.18, "mean_absolute_difference_as_percent_of_the_mean_size": 149.8, "mean_absolute_difference_in_changes_between_members_as_percent_of_their_mean_size": 20.7}, "HISS against r²SCAN": {"on_each_member's_sign": {"agree": 12, "disagree": 0}, "on_each_pair's_order": {"agree": 55, "disagree": 0, "too_close_to_tell": 11}, "mean_difference": 1.38, "mean_absolute_difference_as_percent_of_the_mean_size": 174.7, "mean_absolute_difference_in_changes_between_members_as_percent_of_their_mean_size": 40.7}, "HSE06, relaxed against r²SCAN": {"on_each_member's_sign": {"agree": 10, "disagree": 0}, "on_each_pair's_order": {"agree": 41, "disagree": 0, "too_close_to_tell": 4}, "mean_difference": 0.781, "mean_absolute_difference_as_percent_of_the_mean_size": 98.0, "mean_absolute_difference_in_changes_between_members_as_percent_of_their_mean_size": 15.8}}}, {"quantity": "the correlation energy U, which is the second electron's level less the first's, in eV", "methods_and_checks": ["Plane-wave PAW DFT in our DFT code, in periodic amorphous cells of about 72 metal atoms that a learned potential quenched and r²SCAN relaxed. r²SCAN found the structures, and the hybrids are single points there. DD-PBE0 has 1/ε∞ of exact exchange, and HISS is a double range-separated hybrid. Each site is an O that was chosen at random, apart from its cell's others. \"HSE06, relaxed\" is no single point, but has each structure converged again in HSE06. At each charge DFT relaxed starting structures about the site. Where a first round of those gave a form of the wanted sort, with an even number of electrons, a learned potential proposed more. The lowest form of that sort was taken, which needn't be the lowest in the cell. Where hops were searched, it then settled, step by step, into any lower minimum that it reaches with its charge kept, either over less than 0.2 eV or, if that minimum is no hop away, by a way no higher than its lowest hop. The film wasn't annealed about it. At −1 it's the ion N³⁻ at the chosen O's site, or within 2.5 Å of it. At 0 that N has one hole, and at +1 it's bonded to a neighbouring O, wherever the two then lie. A lone N with two holes, or one that is bonded to several O, wasn't searched. A single hole counts as trapped if two atoms have at least 0.45 of its spin in r²SCAN, by Hirshfeld's moments. r²SCAN tends to spread a hole, and to distort the film too little about it. It may find none where a hybrid would, and the hybrids' single points may bind one too weakly. That, or a missed form, would make the correlation energy U too low. A formation energy has the Fermi level at the same method's conduction edge, counts N from ½N₂ and O from ½O₂ at rest, and has Kumagai and Oba's correction for a charge's images. A level (q/q′) is the Fermi level at which those charges' lowest forms tie. Unless they say otherwise, levels are counted from the same method's conduction edge in the perfect cell, with its atoms at rest, so a positive one is in the band. The valence edge is that cell's highest filled level, and a level under it means that the holes would rather be in the band. Two charges' forms may lie at different places, and what is calculated from both then includes the energy of that move. A site that has no such form, as one that traps nothing, has no value. At 30 sites of ten such defects in three compositions, r²SCAN's search was repeated with up to twice the starts and other random shakes. Of their 55 forms, 51 kept their energy within 0.05 eV. The other four differed by 0.3 to 0.5 eV (20 to 35% of r²SCAN's mean gap), two each way, so a search can miss a lower form. In cells four times as large, relaxed again in r²SCAN at the lower cutoff and with no new search, 55 formation energies moved by 0.13 eV, and 39 levels by 0.12 (root mean squares; both about 9% of that gap). Those of charged added O, of two holes and of two trapped electrons moved by up to 0.5. At the same structures, 16 r²SCAN levels differed in VASP by 0.04 eV, and 47 formation energies by 0.08 (root mean squares; 3 and 6% of that gap). From each method's conduction edge, 27 two-electron levels of added O, and of N, F or Cl in an O's place, lay on average 0.60 eV higher in r²SCAN than in the RPA with G₀W₀'s edge, and 0.42 higher in HSE06 (20 and 14% of G₀W₀'s gap). DD-PBE0's and HISS's differed from the RPA's by 2 and 4% of it (root mean squares). No energy or level of this defect in an amorphous film was compared with a measurement, so those and their trends with composition are unchecked. In crystals, the enthalpies of making Zn₃N₂, GaN and InN from their metals' oxides and N₂, with O₂ given off, were compared with measured ones, at 298 K and with r²SCAN's harmonic modes. HSE06's were 8% too low (0.39 eV for each N; a root mean square), which misses our bar of 0.2 eV, DD-PBE0's 8%, r²SCAN's 6% and HISS's 3%. HSE06's changes between metals were off by 22% of the measured changes, within our bar of 50%. In crystalline ZnO, the (0/−1) level's depth under the conduction edge was compared with a measured optical threshold. HSE06's was 45% too shallow (0.95 eV), which misses our bar of 0.3 eV, r²SCAN's 72%, DD-PBE0's 30% and HISS's 27%, though a threshold can overstate a level's depth. There HSE06 puts most of the neutral form's hole on N, as is observed. The level's change between oxides is unchecked. HSE06's gap of amorphous InGaZnO₄ is 21% under measured ones, and DD-PBE0's and HISS's are 8 to 9% over."], "members": [{"member": "cell 1, site 108 (In2GaZn)", "r²SCAN": -0.42, "HSE06": -1.07, "DD-PBE0": -1.1, "HISS": -1.34, "HSE06, relaxed": -1.01}, {"member": "cell 1, site 163 (In2Zn)", "note": "One of its forms is shallow in r²SCAN.", "r²SCAN": 1.35, "HSE06": 1.27, "DD-PBE0": 1.31, "HISS": 1.76, "HSE06, relaxed": 1.23}, {"member": "cell 2, site 151 (GaZn2)", "r²SCAN": 0.26, "HSE06": -0.01, "DD-PBE0": 0.02, "HISS": 0.44, "HSE06, relaxed": -0.03}, {"member": "cell 2, site 94 (In3Zn)", "note": "Its charges' forms lie up to 2.2 Å apart. One of its forms is shallow in r²SCAN.", "r²SCAN": 0.7, "HSE06": 0.57, "DD-PBE0": 0.6, "HISS": 0.93, "HSE06, relaxed": 0.55}, {"member": "cell 3, site 114 (In3Zn)", "r²SCAN": 0.53, "HSE06": 0.32, "DD-PBE0": 0.34, "HISS": 0.55, "HSE06, relaxed": 0.33}, {"member": "cell 3, site 164 (In3Ga)", "r²SCAN": 0.3, "HSE06": -0.1, "DD-PBE0": -0.09, "HISS": 0.0, "HSE06, relaxed": -0.1}, {"member": "cell 4, site 110 (In3Zn)", "r²SCAN": 0.31, "HSE06": -0.05, "DD-PBE0": -0.03, "HISS": 0.24, "HSE06, relaxed": -0.02}, {"member": "cell 4, site 84 (InZn2)", "note": "Its defect led to a lower form of the cell.", "r²SCAN": -0.29, "HSE06": -0.7, "DD-PBE0": -0.7, "HISS": -0.73, "HSE06, relaxed": -0.7}, {"member": "cell 5, site 83 (InGaZn)", "note": "Its charges' forms lie up to 2.1 Å apart.", "r²SCAN": 0.47, "HSE06": 0.11, "DD-PBE0": 0.13, "HISS": 0.34, "HSE06, relaxed": 0.12}, {"member": "cell 5, site 89 (In2Zn2)", "r²SCAN": -0.12, "HSE06": -0.65, "DD-PBE0": -0.67, "HISS": -0.85, "HSE06, relaxed": -0.64}, {"member": "cell 6, site 122 (In2Zn2)", "r²SCAN": 0.14, "HSE06": -0.13, "DD-PBE0": -0.11, "HISS": 0.13}, {"member": "cell 6, site 143 (In2Zn2)", "r²SCAN": 0.2, "HSE06": -0.17, "DD-PBE0": -0.16, "HISS": 0.06}], "agreement": {"margin": 0.05, "all methods": {"on_each_member's_sign": {"agree": 7, "disagree": 3, "too_close_to_tell": 2}, "on_each_pair's_order": {"agree": 58, "disagree": 5, "too_close_to_tell": 3}}, "HSE06 against r²SCAN": {"on_each_member's_sign": {"agree": 7, "disagree": 3, "too_close_to_tell": 2}, "on_each_pair's_order": {"agree": 60, "disagree": 0, "too_close_to_tell": 6}, "mean_difference": -0.337, "mean_absolute_difference_as_percent_of_the_mean_size": 79.4, "mean_absolute_difference_in_changes_between_members_as_percent_of_their_mean_size": 35.0}, "DD-PBE0 against r²SCAN": {"on_each_member's_sign": {"agree": 7, "disagree": 3, "too_close_to_tell": 2}, "on_each_pair's_order": {"agree": 60, "disagree": 0, "too_close_to_tell": 6}, "mean_difference": -0.324, "mean_absolute_difference_as_percent_of_the_mean_size": 76.4, "mean_absolute_difference_in_changes_between_members_as_percent_of_their_mean_size": 39.2}, "HISS against r²SCAN": {"on_each_member's_sign": {"agree": 11, "disagree": 0, "too_close_to_tell": 1}, "on_each_pair's_order": {"agree": 58, "disagree": 5, "too_close_to_tell": 3}, "mean_difference": -0.158, "mean_absolute_difference_as_percent_of_the_mean_size": 70.3, "mean_absolute_difference_in_changes_between_members_as_percent_of_their_mean_size": 84.9}, "HSE06, relaxed against r²SCAN": {"on_each_member's_sign": {"agree": 7, "disagree": 1, "too_close_to_tell": 2}, "on_each_pair's_order": {"agree": 42, "disagree": 0, "too_close_to_tell": 3}, "mean_difference": -0.336, "mean_absolute_difference_as_percent_of_the_mean_size": 70.7, "mean_absolute_difference_in_changes_between_members_as_percent_of_their_mean_size": 30.7}}}, {"quantity": "the formation energy at charge +1, in eV", "methods_and_checks": ["Plane-wave PAW DFT in our DFT code, in periodic amorphous cells of about 72 metal atoms that a learned potential quenched and r²SCAN relaxed. r²SCAN found the structures, and the hybrids are single points there. DD-PBE0 has 1/ε∞ of exact exchange, and HISS is a double range-separated hybrid. Each site is an O that was chosen at random, apart from its cell's others. \"HSE06, relaxed\" is no single point, but has each structure converged again in HSE06. At each charge DFT relaxed starting structures about the site. Where a first round of those gave a form of the wanted sort, with an even number of electrons, a learned potential proposed more. The lowest form of that sort was taken, which needn't be the lowest in the cell. Where hops were searched, it then settled, step by step, into any lower minimum that it reaches with its charge kept, either over less than 0.2 eV or, if that minimum is no hop away, by a way no higher than its lowest hop. The film wasn't annealed about it. At −1 it's the ion N³⁻ at the chosen O's site, or within 2.5 Å of it. At 0 that N has one hole, and at +1 it's bonded to a neighbouring O, wherever the two then lie. A lone N with two holes, or one that is bonded to several O, wasn't searched. A single hole counts as trapped if two atoms have at least 0.45 of its spin in r²SCAN, by Hirshfeld's moments. r²SCAN tends to spread a hole, and to distort the film too little about it. It may find none where a hybrid would, and the hybrids' single points may bind one too weakly. That, or a missed form, would make the correlation energy U too low. A formation energy has the Fermi level at the same method's conduction edge, counts N from ½N₂ and O from ½O₂ at rest, and has Kumagai and Oba's correction for a charge's images. A level (q/q′) is the Fermi level at which those charges' lowest forms tie. Unless they say otherwise, levels are counted from the same method's conduction edge in the perfect cell, with its atoms at rest, so a positive one is in the band. The valence edge is that cell's highest filled level, and a level under it means that the holes would rather be in the band. Two charges' forms may lie at different places, and what is calculated from both then includes the energy of that move. A site that has no such form, as one that traps nothing, has no value. At 30 sites of ten such defects in three compositions, r²SCAN's search was repeated with up to twice the starts and other random shakes. Of their 55 forms, 51 kept their energy within 0.05 eV. The other four differed by 0.3 to 0.5 eV (20 to 35% of r²SCAN's mean gap), two each way, so a search can miss a lower form. In cells four times as large, relaxed again in r²SCAN at the lower cutoff and with no new search, 55 formation energies moved by 0.13 eV, and 39 levels by 0.12 (root mean squares; both about 9% of that gap). Those of charged added O, of two holes and of two trapped electrons moved by up to 0.5. At the same structures, 16 r²SCAN levels differed in VASP by 0.04 eV, and 47 formation energies by 0.08 (root mean squares; 3 and 6% of that gap). From each method's conduction edge, 27 two-electron levels of added O, and of N, F or Cl in an O's place, lay on average 0.60 eV higher in r²SCAN than in the RPA with G₀W₀'s edge, and 0.42 higher in HSE06 (20 and 14% of G₀W₀'s gap). DD-PBE0's and HISS's differed from the RPA's by 2 and 4% of it (root mean squares). No energy or level of this defect in an amorphous film was compared with a measurement, so those and their trends with composition are unchecked. In crystals, the enthalpies of making Zn₃N₂, GaN and InN from their metals' oxides and N₂, with O₂ given off, were compared with measured ones, at 298 K and with r²SCAN's harmonic modes. HSE06's were 8% too low (0.39 eV for each N; a root mean square), which misses our bar of 0.2 eV, DD-PBE0's 8%, r²SCAN's 6% and HISS's 3%. HSE06's changes between metals were off by 22% of the measured changes, within our bar of 50%. In crystalline ZnO, the (0/−1) level's depth under the conduction edge was compared with a measured optical threshold. HSE06's was 45% too shallow (0.95 eV), which misses our bar of 0.3 eV, r²SCAN's 72%, DD-PBE0's 30% and HISS's 27%, though a threshold can overstate a level's depth. There HSE06 puts most of the neutral form's hole on N, as is observed. The level's change between oxides is unchecked. HSE06's gap of amorphous InGaZnO₄ is 21% under measured ones, and DD-PBE0's and HISS's are 8 to 9% over."], "members": [{"member": "cell 1, site 108 (In2GaZn)", "r²SCAN": 5.08, "HSE06": 4.94, "DD-PBE0": 5.27, "HISS": 5.26, "HSE06, relaxed": 4.99}, {"member": "cell 1, site 163 (In2Zn)", "r²SCAN": 5.49, "HSE06": 5.68, "DD-PBE0": 6.03, "HISS": 6.42, "HSE06, relaxed": 5.7}, {"member": "cell 2, site 151 (GaZn2)", "r²SCAN": 4.96, "HSE06": 5.12, "DD-PBE0": 5.46, "HISS": 5.89, "HSE06, relaxed": 5.14}, {"member": "cell 2, site 94 (In3Zn)", "note": "One of its forms is shallow in r²SCAN.", "r²SCAN": 5.12, "HSE06": 5.17, "DD-PBE0": 5.51, "HISS": 5.77, "HSE06, relaxed": 5.2}, {"member": "cell 3, site 114 (In3Zn)", "r²SCAN": 5.22, "HSE06": 5.3, "DD-PBE0": 5.63, "HISS": 5.84, "HSE06, relaxed": 5.35}, {"member": "cell 3, site 164 (In3Ga)", "r²SCAN": 5.51, "HSE06": 5.52, "DD-PBE0": 5.86, "HISS": 6.11, "HSE06, relaxed": 5.56}, {"member": "cell 4, site 110 (In3Zn)", "r²SCAN": 5.9, "HSE06": 5.99, "DD-PBE0": 6.34, "HISS": 6.7, "HSE06, relaxed": 5.98}, {"member": "cell 4, site 84 (InZn2)", "note": "Its defect led to a lower form of the cell.", "r²SCAN": 4.6, "HSE06": 4.62, "DD-PBE0": 4.94, "HISS": 4.96, "HSE06, relaxed": 4.62}, {"member": "cell 5, site 83 (InGaZn)", "r²SCAN": 4.72, "HSE06": 4.74, "DD-PBE0": 5.08, "HISS": 5.25, "HSE06, relaxed": 4.79}, {"member": "cell 5, site 89 (In2Zn2)", "r²SCAN": 5.27, "HSE06": 5.44, "DD-PBE0": 5.78, "HISS": 6.07, "HSE06, relaxed": 5.51}, {"member": "cell 6, site 122 (In2Zn2)", "r²SCAN": 5.22, "HSE06": 5.26, "DD-PBE0": 5.6, "HISS": 5.89, "HSE06, relaxed": 5.28}, {"member": "cell 6, site 143 (In2Zn2)", "r²SCAN": 4.85, "HSE06": 4.97, "DD-PBE0": 5.31, "HISS": 5.68, "HSE06, relaxed": 4.98}], "agreement": {"margin": 0.05, "all methods": {"on_each_member's_sign": {"agree": 12, "disagree": 0}, "on_each_pair's_order": {"agree": 54, "disagree": 3, "too_close_to_tell": 9}}, "HSE06 against r²SCAN": {"on_each_member's_sign": {"agree": 12, "disagree": 0}, "on_each_pair's_order": {"agree": 58, "disagree": 1, "too_close_to_tell": 7}, "mean_difference": 0.0675, "mean_absolute_difference_as_percent_of_the_mean_size": 1.8, "mean_absolute_difference_in_changes_between_members_as_percent_of_their_mean_size": 24.1}, "DD-PBE0 against r²SCAN": {"on_each_member's_sign": {"agree": 12, "disagree": 0}, "on_each_pair's_order": {"agree": 58, "disagree": 1, "too_close_to_tell": 7}, "mean_difference": 0.406, "mean_absolute_difference_as_percent_of_the_mean_size": 7.9, "mean_absolute_difference_in_changes_between_members_as_percent_of_their_mean_size": 25.5}, "HISS against r²SCAN": {"on_each_member's_sign": {"agree": 12, "disagree": 0}, "on_each_pair's_order": {"agree": 54, "disagree": 3, "too_close_to_tell": 9}, "mean_difference": 0.658, "mean_absolute_difference_as_percent_of_the_mean_size": 12.8, "mean_absolute_difference_in_changes_between_members_as_percent_of_their_mean_size": 60.9}, "HSE06, relaxed against r²SCAN": {"on_each_member's_sign": {"agree": 12, "disagree": 0}, "on_each_pair's_order": {"agree": 58, "disagree": 1, "too_close_to_tell": 7}, "mean_difference": 0.0967, "mean_absolute_difference_as_percent_of_the_mean_size": 2.2, "mean_absolute_difference_in_changes_between_members_as_percent_of_their_mean_size": 24.2}}}, {"quantity": "the formation energy at charge 0, in eV", "methods_and_checks": ["Plane-wave PAW DFT in our DFT code, in periodic amorphous cells of about 72 metal atoms that a learned potential quenched and r²SCAN relaxed. r²SCAN found the structures, and the hybrids are single points there. DD-PBE0 has 1/ε∞ of exact exchange, and HISS is a double range-separated hybrid. Each site is an O that was chosen at random, apart from its cell's others. \"HSE06, relaxed\" is no single point, but has each structure converged again in HSE06. At each charge DFT relaxed starting structures about the site. Where a first round of those gave a form of the wanted sort, with an even number of electrons, a learned potential proposed more. The lowest form of that sort was taken, which needn't be the lowest in the cell. Where hops were searched, it then settled, step by step, into any lower minimum that it reaches with its charge kept, either over less than 0.2 eV or, if that minimum is no hop away, by a way no higher than its lowest hop. The film wasn't annealed about it. At −1 it's the ion N³⁻ at the chosen O's site, or within 2.5 Å of it. At 0 that N has one hole, and at +1 it's bonded to a neighbouring O, wherever the two then lie. A lone N with two holes, or one that is bonded to several O, wasn't searched. A single hole counts as trapped if two atoms have at least 0.45 of its spin in r²SCAN, by Hirshfeld's moments. r²SCAN tends to spread a hole, and to distort the film too little about it. It may find none where a hybrid would, and the hybrids' single points may bind one too weakly. That, or a missed form, would make the correlation energy U too low. A formation energy has the Fermi level at the same method's conduction edge, counts N from ½N₂ and O from ½O₂ at rest, and has Kumagai and Oba's correction for a charge's images. A level (q/q′) is the Fermi level at which those charges' lowest forms tie. Unless they say otherwise, levels are counted from the same method's conduction edge in the perfect cell, with its atoms at rest, so a positive one is in the band. The valence edge is that cell's highest filled level, and a level under it means that the holes would rather be in the band. Two charges' forms may lie at different places, and what is calculated from both then includes the energy of that move. A site that has no such form, as one that traps nothing, has no value. At 30 sites of ten such defects in three compositions, r²SCAN's search was repeated with up to twice the starts and other random shakes. Of their 55 forms, 51 kept their energy within 0.05 eV. The other four differed by 0.3 to 0.5 eV (20 to 35% of r²SCAN's mean gap), two each way, so a search can miss a lower form. In cells four times as large, relaxed again in r²SCAN at the lower cutoff and with no new search, 55 formation energies moved by 0.13 eV, and 39 levels by 0.12 (root mean squares; both about 9% of that gap). Those of charged added O, of two holes and of two trapped electrons moved by up to 0.5. At the same structures, 16 r²SCAN levels differed in VASP by 0.04 eV, and 47 formation energies by 0.08 (root mean squares; 3 and 6% of that gap). From each method's conduction edge, 27 two-electron levels of added O, and of N, F or Cl in an O's place, lay on average 0.60 eV higher in r²SCAN than in the RPA with G₀W₀'s edge, and 0.42 higher in HSE06 (20 and 14% of G₀W₀'s gap). DD-PBE0's and HISS's differed from the RPA's by 2 and 4% of it (root mean squares). No energy or level of this defect in an amorphous film was compared with a measurement, so those and their trends with composition are unchecked. In crystals, the enthalpies of making Zn₃N₂, GaN and InN from their metals' oxides and N₂, with O₂ given off, were compared with measured ones, at 298 K and with r²SCAN's harmonic modes. HSE06's were 8% too low (0.39 eV for each N; a root mean square), which misses our bar of 0.2 eV, DD-PBE0's 8%, r²SCAN's 6% and HISS's 3%. HSE06's changes between metals were off by 22% of the measured changes, within our bar of 50%. In crystalline ZnO, the (0/−1) level's depth under the conduction edge was compared with a measured optical threshold. HSE06's was 45% too shallow (0.95 eV), which misses our bar of 0.3 eV, r²SCAN's 72%, DD-PBE0's 30% and HISS's 27%, though a threshold can overstate a level's depth. There HSE06 puts most of the neutral form's hole on N, as is observed. The level's change between oxides is unchecked. HSE06's gap of amorphous InGaZnO₄ is 21% under measured ones, and DD-PBE0's and HISS's are 8 to 9% over."], "members": [{"member": "cell 1, site 108 (In2GaZn)", "r²SCAN": 4.68, "HSE06": 4.86, "DD-PBE0": 4.89, "HISS": 5.06, "HSE06, relaxed": 4.84}, {"member": "cell 1, site 163 (In2Zn)", "r²SCAN": 4.46, "HSE06": 4.53, "DD-PBE0": 4.53, "HISS": 4.59, "HSE06, relaxed": 4.55}, {"member": "cell 2, site 151 (GaZn2)", "r²SCAN": 4.24, "HSE06": 4.37, "DD-PBE0": 4.38, "HISS": 4.45, "HSE06, relaxed": 4.37}, {"member": "cell 2, site 94 (In3Zn)", "r²SCAN": 4.46, "HSE06": 4.47, "DD-PBE0": 4.47, "HISS": 4.51, "HSE06, relaxed": 4.47}, {"member": "cell 3, site 114 (In3Zn)", "note": "Its own metals are In2Zn.", "r²SCAN": 4.56, "HSE06": 4.6, "DD-PBE0": 4.61, "HISS": 4.68, "HSE06, relaxed": 4.6}, {"member": "cell 3, site 164 (In3Ga)", "r²SCAN": 5.03, "HSE06": 5.13, "DD-PBE0": 5.15, "HISS": 5.3, "HSE06, relaxed": 5.13}, {"member": "cell 4, site 110 (In3Zn)", "r²SCAN": 4.96, "HSE06": 5.05, "DD-PBE0": 5.06, "HISS": 5.16, "HSE06, relaxed": 5.02}, {"member": "cell 4, site 84 (InZn2)", "note": "Its defect led to a lower form of the cell.", "r²SCAN": 4.54, "HSE06": 4.67, "DD-PBE0": 4.68, "HISS": 4.79, "HSE06, relaxed": 4.66}, {"member": "cell 5, site 83 (InGaZn)", "r²SCAN": 4.66, "HSE06": 4.75, "DD-PBE0": 4.76, "HISS": 4.84, "HSE06, relaxed": 4.75}, {"member": "cell 5, site 89 (In2Zn2)", "r²SCAN": 4.68, "HSE06": 4.93, "DD-PBE0": 4.96, "HISS": 5.25, "HSE06, relaxed": 4.95}, {"member": "cell 6, site 122 (In2Zn2)", "note": "Its own metals are In2Zn.", "r²SCAN": 4.69, "HSE06": 4.74, "DD-PBE0": 4.74, "HISS": 4.82}, {"member": "cell 6, site 143 (In2Zn2)", "r²SCAN": 4.42, "HSE06": 4.56, "DD-PBE0": 4.57, "HISS": 4.69, "HSE06, relaxed": 4.55}], "agreement": {"margin": 0.05, "all methods": {"on_each_member's_sign": {"agree": 12, "disagree": 0}, "on_each_pair's_order": {"agree": 50, "disagree": 1, "too_close_to_tell": 15}}, "HSE06 against r²SCAN": {"on_each_member's_sign": {"agree": 12, "disagree": 0}, "on_each_pair's_order": {"agree": 55, "disagree": 0, "too_close_to_tell": 11}, "mean_difference": 0.107, "mean_absolute_difference_as_percent_of_the_mean_size": 2.3, "mean_absolute_difference_in_changes_between_members_as_percent_of_their_mean_size": 29.6}, "DD-PBE0 against r²SCAN": {"on_each_member's_sign": {"agree": 12, "disagree": 0}, "on_each_pair's_order": {"agree": 55, "disagree": 0, "too_close_to_tell": 11}, "mean_difference": 0.118, "mean_absolute_difference_as_percent_of_the_mean_size": 2.6, "mean_absolute_difference_in_changes_between_members_as_percent_of_their_mean_size": 33.4}, "HISS against r²SCAN": {"on_each_member's_sign": {"agree": 12, "disagree": 0}, "on_each_pair's_order": {"agree": 51, "disagree": 1, "too_close_to_tell": 14}, "mean_difference": 0.23, "mean_absolute_difference_as_percent_of_the_mean_size": 5.0, "mean_absolute_difference_in_changes_between_members_as_percent_of_their_mean_size": 59.4}, "HSE06, relaxed against r²SCAN": {"on_each_member's_sign": {"agree": 11, "disagree": 0}, "on_each_pair's_order": {"agree": 46, "disagree": 0, "too_close_to_tell": 9}, "mean_difference": 0.109, "mean_absolute_difference_as_percent_of_the_mean_size": 2.4, "mean_absolute_difference_in_changes_between_members_as_percent_of_their_mean_size": 28.6}}}, {"quantity": "the formation energy at charge −1, in eV", "methods_and_checks": ["Plane-wave PAW DFT in our DFT code, in periodic amorphous cells of about 72 metal atoms that a learned potential quenched and r²SCAN relaxed. r²SCAN found the structures, and the hybrids are single points there. DD-PBE0 has 1/ε∞ of exact exchange, and HISS is a double range-separated hybrid. Each site is an O that was chosen at random, apart from its cell's others. \"HSE06, relaxed\" is no single point, but has each structure converged again in HSE06. At each charge DFT relaxed starting structures about the site. Where a first round of those gave a form of the wanted sort, with an even number of electrons, a learned potential proposed more. The lowest form of that sort was taken, which needn't be the lowest in the cell. Where hops were searched, it then settled, step by step, into any lower minimum that it reaches with its charge kept, either over less than 0.2 eV or, if that minimum is no hop away, by a way no higher than its lowest hop. The film wasn't annealed about it. At −1 it's the ion N³⁻ at the chosen O's site, or within 2.5 Å of it. At 0 that N has one hole, and at +1 it's bonded to a neighbouring O, wherever the two then lie. A lone N with two holes, or one that is bonded to several O, wasn't searched. A single hole counts as trapped if two atoms have at least 0.45 of its spin in r²SCAN, by Hirshfeld's moments. r²SCAN tends to spread a hole, and to distort the film too little about it. It may find none where a hybrid would, and the hybrids' single points may bind one too weakly. That, or a missed form, would make the correlation energy U too low. A formation energy has the Fermi level at the same method's conduction edge, counts N from ½N₂ and O from ½O₂ at rest, and has Kumagai and Oba's correction for a charge's images. A level (q/q′) is the Fermi level at which those charges' lowest forms tie. Unless they say otherwise, levels are counted from the same method's conduction edge in the perfect cell, with its atoms at rest, so a positive one is in the band. The valence edge is that cell's highest filled level, and a level under it means that the holes would rather be in the band. Two charges' forms may lie at different places, and what is calculated from both then includes the energy of that move. A site that has no such form, as one that traps nothing, has no value. At 30 sites of ten such defects in three compositions, r²SCAN's search was repeated with up to twice the starts and other random shakes. Of their 55 forms, 51 kept their energy within 0.05 eV. The other four differed by 0.3 to 0.5 eV (20 to 35% of r²SCAN's mean gap), two each way, so a search can miss a lower form. In cells four times as large, relaxed again in r²SCAN at the lower cutoff and with no new search, 55 formation energies moved by 0.13 eV, and 39 levels by 0.12 (root mean squares; both about 9% of that gap). Those of charged added O, of two holes and of two trapped electrons moved by up to 0.5. At the same structures, 16 r²SCAN levels differed in VASP by 0.04 eV, and 47 formation energies by 0.08 (root mean squares; 3 and 6% of that gap). From each method's conduction edge, 27 two-electron levels of added O, and of N, F or Cl in an O's place, lay on average 0.60 eV higher in r²SCAN than in the RPA with G₀W₀'s edge, and 0.42 higher in HSE06 (20 and 14% of G₀W₀'s gap). DD-PBE0's and HISS's differed from the RPA's by 2 and 4% of it (root mean squares). No energy or level of this defect in an amorphous film was compared with a measurement, so those and their trends with composition are unchecked. In crystals, the enthalpies of making Zn₃N₂, GaN and InN from their metals' oxides and N₂, with O₂ given off, were compared with measured ones, at 298 K and with r²SCAN's harmonic modes. HSE06's were 8% too low (0.39 eV for each N; a root mean square), which misses our bar of 0.2 eV, DD-PBE0's 8%, r²SCAN's 6% and HISS's 3%. HSE06's changes between metals were off by 22% of the measured changes, within our bar of 50%. In crystalline ZnO, the (0/−1) level's depth under the conduction edge was compared with a measured optical threshold. HSE06's was 45% too shallow (0.95 eV), which misses our bar of 0.3 eV, r²SCAN's 72%, DD-PBE0's 30% and HISS's 27%, though a threshold can overstate a level's depth. There HSE06 puts most of the neutral form's hole on N, as is observed. The level's change between oxides is unchecked. HSE06's gap of amorphous InGaZnO₄ is 21% under measured ones, and DD-PBE0's and HISS's are 8 to 9% over."], "members": [{"member": "cell 1, site 108 (In2GaZn)", "r²SCAN": 3.88, "HSE06": 3.71, "DD-PBE0": 3.4, "HISS": 3.52, "HSE06, relaxed": 3.68}, {"member": "cell 1, site 163 (In2Zn)", "note": "Its own metals are In3Zn. One of its forms is shallow in r²SCAN.", "r²SCAN": 4.78, "HSE06": 4.65, "DD-PBE0": 4.34, "HISS": 4.52, "HSE06, relaxed": 4.63}, {"member": "cell 2, site 151 (GaZn2)", "note": "Its own metals are InGaZn2.", "r²SCAN": 3.79, "HSE06": 3.62, "DD-PBE0": 3.31, "HISS": 3.45, "HSE06, relaxed": 3.57}, {"member": "cell 2, site 94 (In3Zn)", "r²SCAN": 4.52, "HSE06": 4.34, "DD-PBE0": 4.04, "HISS": 4.18, "HSE06, relaxed": 4.29}, {"member": "cell 3, site 114 (In3Zn)", "r²SCAN": 4.43, "HSE06": 4.22, "DD-PBE0": 3.92, "HISS": 4.08, "HSE06, relaxed": 4.17}, {"member": "cell 3, site 164 (In3Ga)", "r²SCAN": 4.86, "HSE06": 4.65, "DD-PBE0": 4.34, "HISS": 4.49, "HSE06, relaxed": 4.59}, {"member": "cell 4, site 110 (In3Zn)", "r²SCAN": 4.33, "HSE06": 4.07, "DD-PBE0": 3.76, "HISS": 3.86, "HSE06, relaxed": 4.03}, {"member": "cell 4, site 84 (InZn2)", "note": "Its own metals are In2Zn3. Its defect led to a lower form of the cell.", "r²SCAN": 4.19, "HSE06": 4.02, "DD-PBE0": 3.72, "HISS": 3.89, "HSE06, relaxed": 3.99}, {"member": "cell 5, site 83 (InGaZn)", "note": "Its own metals are InGaZn2.", "r²SCAN": 5.07, "HSE06": 4.87, "DD-PBE0": 4.57, "HISS": 4.77, "HSE06, relaxed": 4.83}, {"member": "cell 5, site 89 (In2Zn2)", "r²SCAN": 3.98, "HSE06": 3.77, "DD-PBE0": 3.47, "HISS": 3.57, "HSE06, relaxed": 3.74}, {"member": "cell 6, site 122 (In2Zn2)", "r²SCAN": 4.3, "HSE06": 4.09, "DD-PBE0": 3.78, "HISS": 3.88, "HSE06, relaxed": 4.04}, {"member": "cell 6, site 143 (In2Zn2)", "r²SCAN": 4.19, "HSE06": 3.97, "DD-PBE0": 3.67, "HISS": 3.77}], "agreement": {"margin": 0.05, "all methods": {"on_each_member's_sign": {"agree": 12, "disagree": 0}, "on_each_pair's_order": {"agree": 60, "disagree": 0, "too_close_to_tell": 6}}, "HSE06 against r²SCAN": {"on_each_member's_sign": {"agree": 12, "disagree": 0}, "on_each_pair's_order": {"agree": 62, "disagree": 0, "too_close_to_tell": 4}, "mean_difference": -0.195, "mean_absolute_difference_as_percent_of_the_mean_size": 4.5, "mean_absolute_difference_in_changes_between_members_as_percent_of_their_mean_size": 8.0}, "DD-PBE0 against r²SCAN": {"on_each_member's_sign": {"agree": 12, "disagree": 0}, "on_each_pair's_order": {"agree": 62, "disagree": 0, "too_close_to_tell": 4}, "mean_difference": -0.5, "mean_absolute_difference_as_percent_of_the_mean_size": 11.5, "mean_absolute_difference_in_changes_between_members_as_percent_of_their_mean_size": 8.0}, "HISS against r²SCAN": {"on_each_member's_sign": {"agree": 12, "disagree": 0}, "on_each_pair's_order": {"agree": 60, "disagree": 0, "too_close_to_tell": 6}, "mean_difference": -0.362, "mean_absolute_difference_as_percent_of_the_mean_size": 8.3, "mean_absolute_difference_in_changes_between_members_as_percent_of_their_mean_size": 15.1}, "HSE06, relaxed against r²SCAN": {"on_each_member's_sign": {"agree": 11, "disagree": 0}, "on_each_pair's_order": {"agree": 51, "disagree": 0, "too_close_to_tell": 4}, "mean_difference": -0.234, "mean_absolute_difference_as_percent_of_the_mean_size": 5.3, "mean_absolute_difference_in_changes_between_members_as_percent_of_their_mean_size": 9.6}}}, {"quantity": "the energy of filling the same site's vacancy from ½N₂, from charge 0 to −1, with electrons at the conduction edge, in eV", "methods_and_checks": ["Plane-wave PAW DFT in our DFT code, in periodic amorphous cells of about 72 metal atoms that a learned potential quenched and r²SCAN relaxed. r²SCAN found the structures, and the hybrids are single points there. DD-PBE0 has 1/ε∞ of exact exchange, and HISS is a double range-separated hybrid. Each site is an O that was chosen at random, apart from its cell's others. \"HSE06, relaxed\" is no single point, but has each structure converged again in HSE06. At each charge DFT relaxed starting structures about the site. Where a first round of those gave a form of the wanted sort, with an even number of electrons, a learned potential proposed more. The lowest form of that sort was taken, which needn't be the lowest in the cell. Where hops were searched, it then settled, step by step, into any lower minimum that it reaches with its charge kept, either over less than 0.2 eV or, if that minimum is no hop away, by a way no higher than its lowest hop. The film wasn't annealed about it. At −1 it's the ion N³⁻ at the chosen O's site, or within 2.5 Å of it. At 0 that N has one hole, and at +1 it's bonded to a neighbouring O, wherever the two then lie. A lone N with two holes, or one that is bonded to several O, wasn't searched. A single hole counts as trapped if two atoms have at least 0.45 of its spin in r²SCAN, by Hirshfeld's moments. r²SCAN tends to spread a hole, and to distort the film too little about it. It may find none where a hybrid would, and the hybrids' single points may bind one too weakly. That, or a missed form, would make the correlation energy U too low. A formation energy has the Fermi level at the same method's conduction edge, counts N from ½N₂ and O from ½O₂ at rest, and has Kumagai and Oba's correction for a charge's images. A level (q/q′) is the Fermi level at which those charges' lowest forms tie. Unless they say otherwise, levels are counted from the same method's conduction edge in the perfect cell, with its atoms at rest, so a positive one is in the band. The valence edge is that cell's highest filled level, and a level under it means that the holes would rather be in the band. Two charges' forms may lie at different places, and what is calculated from both then includes the energy of that move. A site that has no such form, as one that traps nothing, has no value. At 30 sites of ten such defects in three compositions, r²SCAN's search was repeated with up to twice the starts and other random shakes. Of their 55 forms, 51 kept their energy within 0.05 eV. The other four differed by 0.3 to 0.5 eV (20 to 35% of r²SCAN's mean gap), two each way, so a search can miss a lower form. In cells four times as large, relaxed again in r²SCAN at the lower cutoff and with no new search, 55 formation energies moved by 0.13 eV, and 39 levels by 0.12 (root mean squares; both about 9% of that gap). Those of charged added O, of two holes and of two trapped electrons moved by up to 0.5. At the same structures, 16 r²SCAN levels differed in VASP by 0.04 eV, and 47 formation energies by 0.08 (root mean squares; 3 and 6% of that gap). From each method's conduction edge, 27 two-electron levels of added O, and of N, F or Cl in an O's place, lay on average 0.60 eV higher in r²SCAN than in the RPA with G₀W₀'s edge, and 0.42 higher in HSE06 (20 and 14% of G₀W₀'s gap). DD-PBE0's and HISS's differed from the RPA's by 2 and 4% of it (root mean squares). No energy or level of this defect in an amorphous film was compared with a measurement, so those and their trends with composition are unchecked. In crystals, the enthalpies of making Zn₃N₂, GaN and InN from their metals' oxides and N₂, with O₂ given off, were compared with measured ones, at 298 K and with r²SCAN's harmonic modes. HSE06's were 8% too low (0.39 eV for each N; a root mean square), which misses our bar of 0.2 eV, DD-PBE0's 8%, r²SCAN's 6% and HISS's 3%. HSE06's changes between metals were off by 22% of the measured changes, within our bar of 50%. In crystalline ZnO, the (0/−1) level's depth under the conduction edge was compared with a measured optical threshold. HSE06's was 45% too shallow (0.95 eV), which misses our bar of 0.3 eV, r²SCAN's 72%, DD-PBE0's 30% and HISS's 27%, though a threshold can overstate a level's depth. There HSE06 puts most of the neutral form's hole on N, as is observed. The level's change between oxides is unchecked. HSE06's gap of amorphous InGaZnO₄ is 21% under measured ones, and DD-PBE0's and HISS's are 8 to 9% over."], "members": [{"member": "cell 1, site 108 (In2GaZn)", "r²SCAN": -0.51, "HSE06": -0.53, "DD-PBE0": -0.87, "HISS": -1.22, "HSE06, relaxed": -0.56}, {"member": "cell 1, site 163 (In2Zn)", "r²SCAN": 1.79, "HSE06": 1.89, "DD-PBE0": 1.56, "HISS": 1.32, "HSE06, relaxed": 1.86}, {"member": "cell 2, site 151 (GaZn2)", "r²SCAN": -0.36, "HSE06": -0.37, "DD-PBE0": -0.69, "HISS": -1.0, "HSE06, relaxed": -0.41}, {"member": "cell 3, site 114 (In3Zn)", "r²SCAN": 1.11, "HSE06": 1.14, "DD-PBE0": 0.81, "HISS": 0.6, "HSE06, relaxed": 1.09}, {"member": "cell 3, site 164 (In3Ga)", "note": "The bare vacancy is shallow in r²SCAN.", "r²SCAN": 1.26, "HSE06": 1.29, "DD-PBE0": 0.95, "HISS": 0.65, "HSE06, relaxed": 1.24}, {"member": "cell 4, site 110 (In3Zn)", "r²SCAN": 0.81, "HSE06": 0.84, "DD-PBE0": 0.51, "HISS": 0.29, "HSE06, relaxed": 0.8}, {"member": "cell 5, site 83 (InGaZn)", "r²SCAN": 1.66, "HSE06": 1.64, "DD-PBE0": 1.32, "HISS": 1.1, "HSE06, relaxed": 1.62}, {"member": "cell 5, site 89 (In2Zn2)", "r²SCAN": 0.02, "HSE06": 0.0, "DD-PBE0": -0.33, "HISS": -0.69}, {"member": "cell 6, site 122 (In2Zn2)", "r²SCAN": 0.92, "HSE06": 0.96, "DD-PBE0": 0.63, "HISS": 0.29}], "agreement": {"margin": 0.05, "all methods": {"on_each_member's_sign": {"agree": 8, "disagree": 0, "too_close_to_tell": 1}, "on_each_pair's_order": {"agree": 34, "disagree": 0, "too_close_to_tell": 2}}, "HSE06 against r²SCAN": {"on_each_member's_sign": {"agree": 8, "disagree": 0, "too_close_to_tell": 1}, "on_each_pair's_order": {"agree": 36, "disagree": 0}, "mean_difference": 0.0178, "mean_absolute_difference_as_percent_of_the_mean_size": 3.6, "mean_absolute_difference_in_changes_between_members_as_percent_of_their_mean_size": 4.4}, "DD-PBE0 against r²SCAN": {"on_each_member's_sign": {"agree": 8, "disagree": 0, "too_close_to_tell": 1}, "on_each_pair's_order": {"agree": 36, "disagree": 0}, "mean_difference": -0.312, "mean_absolute_difference_as_percent_of_the_mean_size": 33.3, "mean_absolute_difference_in_changes_between_members_as_percent_of_their_mean_size": 4.5}, "HISS against r²SCAN": {"on_each_member's_sign": {"agree": 8, "disagree": 0, "too_close_to_tell": 1}, "on_each_pair's_order": {"agree": 34, "disagree": 0, "too_close_to_tell": 2}, "mean_difference": -0.596, "mean_absolute_difference_as_percent_of_the_mean_size": 63.5, "mean_absolute_difference_in_changes_between_members_as_percent_of_their_mean_size": 10.4}, "HSE06, relaxed against r²SCAN": {"on_each_member's_sign": {"agree": 7, "disagree": 0}, "on_each_pair's_order": {"agree": 21, "disagree": 0}, "mean_difference": -0.0171, "mean_absolute_difference_as_percent_of_the_mean_size": 3.5, "mean_absolute_difference_in_changes_between_members_as_percent_of_their_mean_size": 4.0}}}, {"quantity": "the energy of filling the same site's vacancy from ½N₂, from charge +2 to −1, with electrons at the conduction edge, in eV", "methods_and_checks": ["Plane-wave PAW DFT in our DFT code, in periodic amorphous cells of about 72 metal atoms that a learned potential quenched and r²SCAN relaxed. r²SCAN found the structures, and the hybrids are single points there. DD-PBE0 has 1/ε∞ of exact exchange, and HISS is a double range-separated hybrid. Each site is an O that was chosen at random, apart from its cell's others. \"HSE06, relaxed\" is no single point, but has each structure converged again in HSE06. At each charge DFT relaxed starting structures about the site. Where a first round of those gave a form of the wanted sort, with an even number of electrons, a learned potential proposed more. The lowest form of that sort was taken, which needn't be the lowest in the cell. Where hops were searched, it then settled, step by step, into any lower minimum that it reaches with its charge kept, either over less than 0.2 eV or, if that minimum is no hop away, by a way no higher than its lowest hop. The film wasn't annealed about it. At −1 it's the ion N³⁻ at the chosen O's site, or within 2.5 Å of it. At 0 that N has one hole, and at +1 it's bonded to a neighbouring O, wherever the two then lie. A lone N with two holes, or one that is bonded to several O, wasn't searched. A single hole counts as trapped if two atoms have at least 0.45 of its spin in r²SCAN, by Hirshfeld's moments. r²SCAN tends to spread a hole, and to distort the film too little about it. It may find none where a hybrid would, and the hybrids' single points may bind one too weakly. That, or a missed form, would make the correlation energy U too low. A formation energy has the Fermi level at the same method's conduction edge, counts N from ½N₂ and O from ½O₂ at rest, and has Kumagai and Oba's correction for a charge's images. A level (q/q′) is the Fermi level at which those charges' lowest forms tie. Unless they say otherwise, levels are counted from the same method's conduction edge in the perfect cell, with its atoms at rest, so a positive one is in the band. The valence edge is that cell's highest filled level, and a level under it means that the holes would rather be in the band. Two charges' forms may lie at different places, and what is calculated from both then includes the energy of that move. A site that has no such form, as one that traps nothing, has no value. At 30 sites of ten such defects in three compositions, r²SCAN's search was repeated with up to twice the starts and other random shakes. Of their 55 forms, 51 kept their energy within 0.05 eV. The other four differed by 0.3 to 0.5 eV (20 to 35% of r²SCAN's mean gap), two each way, so a search can miss a lower form. In cells four times as large, relaxed again in r²SCAN at the lower cutoff and with no new search, 55 formation energies moved by 0.13 eV, and 39 levels by 0.12 (root mean squares; both about 9% of that gap). Those of charged added O, of two holes and of two trapped electrons moved by up to 0.5. At the same structures, 16 r²SCAN levels differed in VASP by 0.04 eV, and 47 formation energies by 0.08 (root mean squares; 3 and 6% of that gap). From each method's conduction edge, 27 two-electron levels of added O, and of N, F or Cl in an O's place, lay on average 0.60 eV higher in r²SCAN than in the RPA with G₀W₀'s edge, and 0.42 higher in HSE06 (20 and 14% of G₀W₀'s gap). DD-PBE0's and HISS's differed from the RPA's by 2 and 4% of it (root mean squares). No energy or level of this defect in an amorphous film was compared with a measurement, so those and their trends with composition are unchecked. In crystals, the enthalpies of making Zn₃N₂, GaN and InN from their metals' oxides and N₂, with O₂ given off, were compared with measured ones, at 298 K and with r²SCAN's harmonic modes. HSE06's were 8% too low (0.39 eV for each N; a root mean square), which misses our bar of 0.2 eV, DD-PBE0's 8%, r²SCAN's 6% and HISS's 3%. HSE06's changes between metals were off by 22% of the measured changes, within our bar of 50%. In crystalline ZnO, the (0/−1) level's depth under the conduction edge was compared with a measured optical threshold. HSE06's was 45% too shallow (0.95 eV), which misses our bar of 0.3 eV, r²SCAN's 72%, DD-PBE0's 30% and HISS's 27%, though a threshold can overstate a level's depth. There HSE06 puts most of the neutral form's hole on N, as is observed. The level's change between oxides is unchecked. HSE06's gap of amorphous InGaZnO₄ is 21% under measured ones, and DD-PBE0's and HISS's are 8 to 9% over."], "members": [{"member": "cell 1, site 108 (In2GaZn)", "r²SCAN": 0.23, "HSE06": 0.02, "DD-PBE0": -0.96, "HISS": -1.17}, {"member": "cell 1, site 163 (In2Zn)", "r²SCAN": 2.24, "HSE06": 1.85, "DD-PBE0": 0.88, "HISS": 0.48, "HSE06, relaxed": 1.78}, {"member": "cell 2, site 151 (GaZn2)", "r²SCAN": 0.16, "HSE06": -0.12, "DD-PBE0": -1.08, "HISS": -1.3, "HSE06, relaxed": -0.23}, {"member": "cell 3, site 164 (In3Ga)", "r²SCAN": 2.55, "HSE06": 2.17, "DD-PBE0": 1.2, "HISS": 0.89, "HSE06, relaxed": 2.03}, {"member": "cell 4, site 110 (In3Zn)", "r²SCAN": 1.82, "HSE06": 1.28, "DD-PBE0": 0.29, "HISS": -0.17, "HSE06, relaxed": 1.22}, {"member": "cell 5, site 83 (InGaZn)", "r²SCAN": 2.73, "HSE06": 2.34, "DD-PBE0": 1.37, "HISS": 1.1, "HSE06, relaxed": 2.17}, {"member": "cell 5, site 89 (In2Zn2)", "r²SCAN": 1.16, "HSE06": 0.66, "DD-PBE0": -0.31, "HISS": -0.73, "HSE06, relaxed": 0.51}, {"member": "cell 6, site 122 (In2Zn2)", "r²SCAN": 1.14, "HSE06": 0.87, "DD-PBE0": -0.09, "HISS": -0.37, "HSE06, relaxed": 0.76}], "agreement": {"margin": 0.05, "all methods": {"on_each_member's_sign": {"agree": 3, "disagree": 5}, "on_each_pair's_order": {"agree": 27, "disagree": 0, "too_close_to_tell": 1}}, "HSE06 against r²SCAN": {"on_each_member's_sign": {"agree": 6, "disagree": 1, "too_close_to_tell": 1}, "on_each_pair's_order": {"agree": 27, "disagree": 0, "too_close_to_tell": 1}, "mean_difference": -0.37, "mean_absolute_difference_as_percent_of_the_mean_size": 24.6, "mean_absolute_difference_in_changes_between_members_as_percent_of_their_mean_size": 11.3}, "DD-PBE0 against r²SCAN": {"on_each_member's_sign": {"agree": 4, "disagree": 4}, "on_each_pair's_order": {"agree": 27, "disagree": 0, "too_close_to_tell": 1}, "mean_difference": -1.34, "mean_absolute_difference_as_percent_of_the_mean_size": 89.2, "mean_absolute_difference_in_changes_between_members_as_percent_of_their_mean_size": 11.8}, "HISS against r²SCAN": {"on_each_member's_sign": {"agree": 3, "disagree": 5}, "on_each_pair's_order": {"agree": 27, "disagree": 0, "too_close_to_tell": 1}, "mean_difference": -1.66, "mean_absolute_difference_as_percent_of_the_mean_size": 110.6, "mean_absolute_difference_in_changes_between_members_as_percent_of_their_mean_size": 21.0}, "HSE06, relaxed against r²SCAN": {"on_each_member's_sign": {"agree": 6, "disagree": 1}, "on_each_pair's_order": {"agree": 20, "disagree": 0, "too_close_to_tell": 1}, "mean_difference": -0.509, "mean_absolute_difference_as_percent_of_the_mean_size": 30.2, "mean_absolute_difference_in_changes_between_members_as_percent_of_their_mean_size": 11.5}}}]}